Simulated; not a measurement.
{"material": "B in hcp Co at 500 K", "family": "solutes at the grain boundaries of liners, plugs and other chip metals", "design": {"metal": "hcp Co", "solute": "B", "kelvin": 500}, "subject": "A solute's segregation to high-angle grain boundaries of a metal", "method": "The DFT code: r²SCAN with PAW at 420 eV and Gaussian smearing of 0.2 eV, extrapolated to none, with spin where the host is Co, and a starting spin on solutes that may keep one. One solute lies in a crystal of 96 to 128 atoms, or at one of three high-angle boundaries in a periodic bicrystal of 80 to 112. The learned potential PET-OMat (or PET-MAD, for Ti, and for O and F in Co, Mo and W) picks up to four sites at each, and DFT relaxes them. The boundaries' widths, the harmonic vibrations and the thermal expansion come from such a potential. White and Coghlan's isotherm combines the sites. Each energy is corrected, from DFT's stress, for the strain that the cell would release if the grain could swell or the boundary widen. The boundary's stiffness is the potential's.", "check_against_measurements": {"summary": "No usable free energy of one solute was found measured in any of these metals, so the checks are on others. On fourteen pairs in Cu, Ni, Al, Pt and Nb, the change between two solutes was 0.28 eV off, against 0.46 for predicting no change, and on ten in Fe it was 0.55 against 0.35, mostly since P and S were 1.1 and 0.7 eV too strong, with nearly every large change in the right direction. The measured values were about 0.6 of ours, so the error grows with the strength. Four pairs in hcp metals were checked, which is too few for a verdict. Ca and Y in Mg (−0.37 and −0.25 eV) were near the −0.32 and −0.27 that we derived from single boundaries' profiles (Mouhib 2024, whose own value from the peak is about −0.16, and Robson 2016). Co and Cr in Zr were too strong by 1.2 and 0.5 eV, against tracer diffusion's −0.07 and 0 (Corvalán Moya 2007), and the cause is unchecked. In an as-grown Ru film, which needn't be at equilibrium, one impurity that segregates in our calculation wasn't enriched at the boundaries (Wang and co-workers). Nothing checks the deepest site or the added volume, and the clean boundaries' energies, which the reports print, failed a check against hot metals, by threefold in W and Mo.", "properties": {"free energy of segregation to the boundaries": {"bar": "unchecked", "least_change_taken_as_resolved": "0.7 eV"}}, "failed": {"a clean boundary's energy": "an error in a change of 0.60 in the logarithm, against a bar of 0.30 and 0.50 for predicting no change"}}, "limits": "Three ordered boundaries stand for a polycrystal's. The sites fill independently, so solutes neither attract nor repel one another, beyond their own images 5 to 10 Å away. Whether the solute would dissolve or precipitate isn't tested. A site is set aside if the boundary rebuilds around it and stays so without the solute. In the small cell one grain can slide about 1 Å towards a solute. Such sites are kept, and their number is rough. A solute with no preference comes out near −0.05 eV, since the sites that are counted can make several monolayers. The boundaries in Ti, hcp Co and Au include twins or other boundaries of low energy, since some that are more general rebuild in the potential. r²SCAN in the DFT code gives hcp Co a fault of −75 mJ/m², against a measured 27 (Korner 1983), and magnetises Pd, which is held nonmagnetic here. The causes are unchecked. A solute with spin starts from one state in each cell, and no lower one is sought. In test cells of non-magnetic metals, of which only Cu's had a grain boundary, other starts lowered none by more than 0.13 eV, except Co in Au (0.7 eV). At the twist boundaries of Ti and hcp Co, the k-mesh lacks some of the cell's symmetry along its long axis, which the DFT code may warn of. The effect wasn't measured.", "values": [{"property": "volume that one dissolved atom adds", "value": 10.49, "unit": "Å³"}, {"property": "free energy of segregation to the boundaries", "value": -0.927, "unit": "eV"}, {"property": "segregation energy at the deepest site that was calculated", "value": -1.279, "unit": "eV"}], "free_energy_of_segregation_eV_by_kelvin": {"400": -1.003, "500": -0.927, "600": -0.845, "700": -0.759, "800": -0.671, "900": -0.582}, "report": "Co is hcp here, with a = 2.471 Å, c = 4.017 Å and a bulk modulus of 233 GPa, and is ferromagnetic, with 1.89 µB an atom.\nIn the grain, B (interstitial, 6 neighbours at 1.88 Å and the next at 3.05) changes the volume by +10.49 Å³, or +99% of one Co atom's. The learned potential PET-OMat relaxed that cell, and r²SCAN relaxed it further.\nAnother site there (in place of one Co, 12 neighbours at 2.40–2.42 Å and the next at 3.52, -0.2 µB) is 0.21 eV higher.\nThe energy to move one B from the grain to each site, without vibrations, so that a negative one attracts it. The learned potential PET-OMat picked and first relaxed these sites, and r²SCAN in the DFT code relaxed them further wherever its forces asked for that. A site's number names a place in that clean boundary, and is the same for every solute in this metal. Its count can take in other sites that are nearly alike.\n  (11-22) twin, clean 0.46 J/m² at 0 K:\n    -1.28 eV, counted as 9.9 sites/nm² (interstitial, 9 neighbours at 1.98–2.63 Å and the next at 3.34)\n  (10-13) twin, clean 0.31 J/m² at 0 K:\n    -1.25 eV, counted as 5.3 sites/nm² (interstitial, with like sites only 2.47 Å apart, 9 neighbours at 1.97–2.58 Å and the next at 3.43)\n  Σ7(0001) twist, clean 0.39 J/m² at 0 K:\n    -0.53 eV, counted as 16.2 sites/nm² (in place of one Co, 0.6 Å from site 1, with like sites only 2.26 Å apart, 10 neighbours at 1.99–2.48 Å and the next at 3.22)\n    -0.00 eV, counted as 2.7 sites/nm² (interstitial, with the grains slid, 6 neighbours at 1.93 Å and the next at 3.01, -0.2 µB)\n    +0.12 eV, counted as 8.1 sites/nm² (interstitial, with like sites only 2.35 Å apart, 6 neighbours at 1.91–1.95 Å and the next at 2.95)\nTo the three boundaries together, at 500 K and a quarter of a monolayer, the free energy of segregation is -0.93 eV. It would be -1.11 without the vibrations and thermal expansion, which are the learned potential's, on the structures that it relaxed.\nThe isotherm gives every solute a lone atom's energy, even on neighbouring sites. If only every second one could fill where like sites are marked as close, and no site but those listed, the free energy would be -0.44 eV.", "cells": [{"cell": "clean grain", "dft_version": "0.2.0", "k_mesh": [3, 3, 3], "energy_eV": -492626.53589688503, "stress_GPa": [[-0.157, -0.0, 0.0], [-0.0, -0.157, -0.0], [0.0, -0.0, -0.4841]], "total_site_moment_bohr_magnetons": 181.34, "start_made_by": "the ideal lattice", "start_angstrom": {"symbols": ["Co", "Co", "Co", "Co", "Co", "Co", "Co", "Co", "Co", "Co", "Co", "Co", "Co", "Co", "Co", "Co", "Co", "Co", "Co", "Co", "Co", "Co", "Co", "Co", "Co", "Co", "Co", "Co", "Co", "Co", "Co", "Co", "Co", "Co", "Co", "Co", "Co", "Co", "Co", "Co", "Co", "Co", "Co", "Co", "Co", "Co", "Co", "Co", "Co", "Co", "Co", "Co", "Co", "Co", "Co", "Co", "Co", "Co", "Co", "Co", "Co", "Co", "Co", "Co", "Co", "Co", "Co", "Co", "Co", "Co", "Co", "Co", "Co", "Co", "Co", "Co", "Co", "Co", "Co", "Co", "Co", "Co", "Co", "Co", "Co", "Co", "Co", "Co", "Co", "Co", "Co", "Co", "Co", "Co", "Co", "Co"], "cell": [[9.8848, 0.0, 0.0], [-4.9424, 8.560488, 0.0], [0.0, 0.0, 12.0507]], "positions": [[0.0, 0.0, 0.0], [0.0, 1.426748, 2.00845], [0.0, 0.0, 4.0169], [0.0, 1.426748, 6.02535], [0.0, 0.0, 8.0338], [0.0, 1.426748, 10.04225], [-1.2356, 2.140122, 0.0], [-1.2356, 3.56687, 2.00845], [-1.2356, 2.140122, 4.0169], [-1.2356, 3.56687, 6.02535], [-1.2356, 2.140122, 8.0338], [-1.2356, 3.56687, 10.04225], [-2.4712, 4.280244, 0.0], [-2.4712, 5.706992, 2.00845], [-2.4712, 4.280244, 4.0169], [-2.4712, 5.706992, 6.02535], [-2.4712, 4.280244, 8.0338], [-2.4712, 5.706992, 10.04225], [-3.7068, 6.420366, 0.0], [-3.7068, 7.847114, 2.00845], [-3.7068, 6.420366, 4.0169], [-3.7068, 7.847114, 6.02535], [-3.7068, 6.420366, 8.0338], [-3.7068, 7.847114, 10.04225], [2.4712, 0.0, 0.0], [2.4712, 1.426748, 2.00845], [2.4712, 0.0, 4.0169], [2.4712, 1.426748, 6.02535], [2.4712, 0.0, 8.0338], [2.4712, 1.426748, 10.04225], [1.2356, 2.140122, 0.0], [1.2356, 3.56687, 2.00845], [1.2356, 2.140122, 4.0169], [1.2356, 3.56687, 6.02535], [1.2356, 2.140122, 8.0338], [1.2356, 3.56687, 10.04225], [0.0, 4.280244, 0.0], [0.0, 5.706992, 2.00845], [0.0, 4.280244, 4.0169], [0.0, 5.706992, 6.02535], [0.0, 4.280244, 8.0338], [0.0, 5.706992, 10.04225], [-1.2356, 6.420366, 0.0], [-1.2356, 7.847114, 2.00845], [-1.2356, 6.420366, 4.0169], [-1.2356, 7.847114, 6.02535], [-1.2356, 6.420366, 8.0338], [-1.2356, 7.847114, 10.04225], [4.9424, 0.0, 0.0], [4.9424, 1.426748, 2.00845], [4.9424, 0.0, 4.0169], [4.9424, 1.426748, 6.02535], [4.9424, 0.0, 8.0338], [4.9424, 1.426748, 10.04225], [3.7068, 2.140122, 0.0], [3.7068, 3.56687, 2.00845], [3.7068, 2.140122, 4.0169], [3.7068, 3.56687, 6.02535], [3.7068, 2.140122, 8.0338], [3.7068, 3.56687, 10.04225], [2.4712, 4.280244, 0.0], [2.4712, 5.706992, 2.00845], [2.4712, 4.280244, 4.0169], [2.4712, 5.706992, 6.02535], [2.4712, 4.280244, 8.0338], [2.4712, 5.706992, 10.04225], [1.2356, 6.420366, 0.0], [1.2356, 7.847114, 2.00845], [1.2356, 6.420366, 4.0169], [1.2356, 7.847114, 6.02535], [1.2356, 6.420366, 8.0338], [1.2356, 7.847114, 10.04225], [7.4136, 0.0, 0.0], [7.4136, 1.426748, 2.00845], [7.4136, 0.0, 4.0169], [7.4136, 1.426748, 6.02535], [7.4136, 0.0, 8.0338], [7.4136, 1.426748, 10.04225], [6.178, 2.140122, 0.0], [6.178, 3.56687, 2.00845], [6.178, 2.140122, 4.0169], [6.178, 3.56687, 6.02535], [6.178, 2.140122, 8.0338], [6.178, 3.56687, 10.04225], [4.9424, 4.280244, 0.0], [4.9424, 5.706992, 2.00845], [4.9424, 4.280244, 4.0169], [4.9424, 5.706992, 6.02535], [4.9424, 4.280244, 8.0338], [4.9424, 5.706992, 10.04225], [3.7068, 6.420366, 0.0], [3.7068, 7.847114, 2.00845], [3.7068, 6.420366, 4.0169], [3.7068, 7.847114, 6.02535], [3.7068, 6.420366, 8.0338], [3.7068, 7.847114, 10.04225]]}, "relaxed_by_dft_angstrom": {"symbols": ["Co", "Co", "Co", "Co", "Co", "Co", "Co", "Co", "Co", "Co", "Co", "Co", "Co", "Co", "Co", "Co", "Co", "Co", "Co", "Co", "Co", "Co", "Co", "Co", "Co", "Co", "Co", "Co", "Co", "Co", "Co", "Co", "Co", "Co", "Co", "Co", "Co", "Co", "Co", "Co", "Co", "Co", "Co", "Co", "Co", "Co", "Co", "Co", "Co", "Co", "Co", "Co", "Co", "Co", "Co", "Co", "Co", "Co", "Co", "Co", "Co", "Co", "Co", "Co", "Co", "Co", "Co", "Co", "Co", "Co", "Co", "Co", "Co", "Co", "Co", "Co", "Co", "Co", "Co", "Co", "Co", "Co", "Co", "Co", "Co", "Co", "Co", "Co", "Co", "Co", "Co", "Co", "Co", "Co", "Co", "Co"], "cell": [[9.8848, 0.0, 0.0], [-4.9424, 8.560488, 0.0], [0.0, 0.0, 12.0507]], "positions": [[-0.0, 0.0, -0.0], [-0.0, 1.426748, 2.00845], [-0.0, 0.0, 4.0169], [-0.0, 1.426748, 6.02535], [-0.0, 0.0, 8.0338], [-0.0, 1.426748, 10.04225], [-1.2356, 2.140122, -0.0], [-1.2356, 3.56687, 2.00845], [-1.2356, 2.140122, 4.0169], [-1.2356, 3.56687, 6.02535], [-1.2356, 2.140122, 8.0338], [-1.2356, 3.56687, 10.04225], [-2.4712, 4.280244, -0.0], [-2.4712, 5.706992, 2.00845], [-2.4712, 4.280244, 4.0169], [-2.4712, 5.706992, 6.02535], [-2.4712, 4.280244, 8.0338], [-2.4712, 5.706992, 10.04225], [-3.7068, 6.420366, -0.0], [-3.7068, 7.847114, 2.00845], [-3.7068, 6.420366, 4.0169], [-3.7068, 7.847114, 6.02535], [-3.7068, 6.420366, 8.0338], [-3.7068, 7.847114, 10.04225], [2.4712, 0.0, -0.0], [2.4712, 1.426748, 2.00845], [2.4712, 0.0, 4.0169], [2.4712, 1.426748, 6.02535], [2.4712, 0.0, 8.0338], [2.4712, 1.426748, 10.04225], [1.2356, 2.140122, -0.0], [1.2356, 3.56687, 2.00845], [1.2356, 2.140122, 4.0169], [1.2356, 3.56687, 6.02535], [1.2356, 2.140122, 8.0338], [1.2356, 3.56687, 10.04225], [-0.0, 4.280244, -0.0], [-0.0, 5.706992, 2.00845], [-0.0, 4.280244, 4.0169], [-0.0, 5.706992, 6.02535], [-0.0, 4.280244, 8.0338], [-0.0, 5.706992, 10.04225], [-1.2356, 6.420366, -0.0], [-1.2356, 7.847114, 2.00845], [-1.2356, 6.420366, 4.0169], [-1.2356, 7.847114, 6.02535], [-1.2356, 6.420366, 8.0338], [-1.2356, 7.847114, 10.04225], [4.9424, 0.0, -0.0], [4.9424, 1.426748, 2.00845], [4.9424, 0.0, 4.0169], [4.9424, 1.426748, 6.02535], [4.9424, 0.0, 8.0338], [4.9424, 1.426748, 10.04225], [3.7068, 2.140122, -0.0], [3.7068, 3.56687, 2.00845], [3.7068, 2.140122, 4.0169], [3.7068, 3.56687, 6.02535], [3.7068, 2.140122, 8.0338], [3.7068, 3.56687, 10.04225], [2.4712, 4.280244, -0.0], [2.4712, 5.706992, 2.00845], [2.4712, 4.280244, 4.0169], [2.4712, 5.706992, 6.02535], [2.4712, 4.280244, 8.0338], [2.4712, 5.706992, 10.04225], [1.2356, 6.420366, -0.0], [1.2356, 7.847114, 2.00845], [1.2356, 6.420366, 4.0169], [1.2356, 7.847114, 6.02535], [1.2356, 6.420366, 8.0338], [1.2356, 7.847114, 10.04225], [7.4136, 0.0, -0.0], [7.4136, 1.426748, 2.00845], [7.4136, 0.0, 4.0169], [7.4136, 1.426748, 6.02535], [7.4136, 0.0, 8.0338], [7.4136, 1.426748, 10.04225], [6.178, 2.140122, -0.0], [6.178, 3.56687, 2.00845], [6.178, 2.140122, 4.0169], [6.178, 3.56687, 6.02535], [6.178, 2.140122, 8.0338], [6.178, 3.56687, 10.04225], [4.9424, 4.280244, -0.0], [4.9424, 5.706992, 2.00845], [4.9424, 4.280244, 4.0169], [4.9424, 5.706992, 6.02535], [4.9424, 4.280244, 8.0338], [4.9424, 5.706992, 10.04225], [3.7068, 6.420366, -0.0], [3.7068, 7.847114, 2.00845], [3.7068, 6.420366, 4.0169], [3.7068, 7.847114, 6.02535], [3.7068, 6.420366, 8.0338], [3.7068, 7.847114, 10.04225]]}}, {"cell": "grain with one B", "site": "interstitial, 6 neighbours at 1.88 Å and the next at 3.05", "energy_from_the_grain_eV": 0.0, "dft_version": "0.2.0", "k_mesh": [3, 3, 3], "energy_eV": -492782.33597359876, "stress_GPa": [[-2.2028, -0.0, -0.0], [-0.0, -2.2028, 0.0], [-0.0, 0.0, -3.5711]], "total_site_moment_bohr_magnetons": 180.23, "start_made_by": "relaxation in the learned potential PET-OMat", "start_angstrom": {"symbols": ["Co", "Co", "Co", "Co", "Co", "Co", "Co", "Co", "Co", "Co", "Co", "Co", "Co", "Co", "Co", "Co", "Co", "Co", "Co", "Co", "Co", "Co", "Co", "Co", "Co", "Co", "Co", "Co", "Co", "Co", "Co", "Co", "Co", "Co", "Co", "Co", "Co", "Co", "Co", "Co", "Co", "Co", "Co", "Co", "Co", "Co", "Co", "Co", "Co", "Co", "Co", "Co", "Co", "Co", "Co", "Co", "Co", "Co", "Co", "Co", "Co", "Co", "Co", "Co", "Co", "Co", "Co", "Co", "Co", "Co", "Co", "Co", "Co", "Co", "Co", "Co", "Co", "Co", "Co", "Co", "Co", "Co", "Co", "Co", "Co", "Co", "Co", "Co", "Co", "Co", "Co", "Co", "Co", "Co", "Co", "Co", "B"], "cell": [[9.8848, 0.0, 0.0], [-4.9424, 8.560488, 0.0], [0.0, 0.0, 12.0507]], "positions": [[-0.08661, -0.046388, -0.098566], [-0.08661, 1.480915, 2.116528], [-0.008832, -0.001483, 4.053369], [-0.002371, 1.43228, 6.04153], [-0.002371, 0.002247, 8.027132], [-0.008832, 1.436011, 10.015293], [-1.244463, 2.149403, 0.003917], [-1.243236, 3.58112, 2.015317], [-1.257893, 2.157156, 4.065672], [-1.235623, 3.576341, 6.039211], [-1.240629, 2.147188, 8.037842], [-1.233781, 3.571636, 10.047938], [-2.47229, 4.28323, 0.004025], [-2.465809, 5.698678, 2.015317], [-2.471666, 4.283591, 4.030474], [-2.466141, 5.70766, 6.039211], [-2.472469, 4.283127, 8.045023], [-2.469294, 5.711608, 10.047938], [-3.706326, 6.413474, 0.003917], [-3.706326, 7.750448, 2.116528], [-3.706326, 6.397967, 4.065672], [-3.706326, 7.847719, 6.04153], [-3.706326, 6.417902, 8.037842], [-3.706326, 7.840258, 10.015293], [2.558758, -0.046388, -0.098566], [2.558758, 1.480915, 2.116528], [2.48098, -0.001483, 4.053369], [2.474519, 1.43228, 6.04153], [2.474519, 0.002247, 8.027132], [2.48098, 1.436011, 10.015293], [1.236074, 2.244567, -0.098566], [1.236074, 3.581542, 2.014045], [1.236074, 2.154757, 4.053369], [1.236074, 3.577113, 6.030819], [1.236074, 2.147296, 8.027132], [1.236074, 3.597049, 10.00299], [-0.004443, 4.296337, 0.002645], [0.002038, 5.711785, 2.013936], [-0.000958, 4.283407, 4.020724], [0.002217, 5.711888, 6.023639], [-0.004111, 4.287355, 8.029451], [0.001414, 5.711424, 10.038188], [-1.227016, 6.413895, 0.002645], [-1.225789, 7.845613, 2.014045], [-1.236471, 6.423379, 4.020724], [-1.229624, 7.847827, 6.030819], [-1.234629, 6.418674, 8.029451], [-1.212359, 7.837859, 10.00299], [4.955901, 0.002046, 0.002645], [4.955901, 1.432481, 2.015317], [4.942961, 0.005493, 4.020724], [4.947956, 1.428278, 6.039211], [4.947956, 0.006249, 8.029451], [4.942961, 1.429034, 10.047938], [3.716611, 2.149403, 0.003917], [3.715384, 3.58112, 2.015317], [3.730041, 2.157156, 4.065672], [3.707771, 3.576341, 6.039211], [3.712776, 2.147188, 8.037842], [3.705929, 3.571636, 10.047938], [2.476591, 4.296337, 0.002645], [2.47011, 5.711785, 2.013936], [2.473106, 4.283407, 4.020724], [2.469931, 5.711888, 6.023639], [2.476259, 4.287355, 8.029451], [2.470734, 5.711424, 10.038188], [1.236074, 6.424256, -0.000881], [1.236074, 7.849197, 2.013936], [1.236074, 6.424256, 4.020209], [1.236074, 7.848991, 6.023639], [1.236074, 6.424256, 8.031066], [1.236074, 7.849918, 10.038188], [7.401047, 0.002046, 0.002645], [7.401047, 1.432481, 2.015317], [7.413987, 0.005493, 4.020724], [7.408992, 1.428278, 6.039211], [7.408992, 0.006249, 8.029451], [7.413987, 1.429034, 10.047938], [6.178474, 2.145818, 0.004025], [6.178474, 3.57076, 2.018842], [6.178474, 2.145097, 4.030474], [6.178474, 3.57076, 6.037596], [6.178474, 2.146024, 8.045023], [6.178474, 3.57076, 10.048452], [4.944438, 4.28323, 0.004025], [4.937957, 5.698678, 2.015317], [4.943814, 4.283591, 4.030474], [4.938289, 5.70766, 6.039211], [4.944617, 4.283127, 8.045023], [4.941442, 5.711608, 10.047938], [3.699164, 6.413895, 0.002645], [3.697937, 7.845613, 2.014045], [3.708619, 6.423379, 4.020724], [3.701771, 7.847827, 6.030819], [3.706777, 6.418674, 8.029451], [3.684507, 7.837859, 10.00299], [1.236074, 0.717264, 1.008981]]}, "relaxed_by_dft_angstrom": {"symbols": ["Co", "Co", "Co", "Co", "Co", "Co", "Co", "Co", "Co", "Co", "Co", "Co", "Co", "Co", "Co", "Co", "Co", "Co", "Co", "Co", "Co", "Co", "Co", "Co", "Co", "Co", "Co", "Co", "Co", "Co", "Co", "Co", "Co", "Co", "Co", "Co", "Co", "Co", "Co", "Co", "Co", "Co", "Co", "Co", "Co", "Co", "Co", "Co", "Co", "Co", "Co", "Co", "Co", "Co", "Co", "Co", "Co", "Co", "Co", "Co", "Co", "Co", "Co", "Co", "Co", "Co", "Co", "Co", "Co", "Co", "Co", "Co", "Co", "Co", "Co", "Co", "Co", "Co", "Co", "Co", "Co", "Co", "Co", "Co", "Co", "Co", "Co", "Co", "Co", "Co", "Co", "Co", "Co", "Co", "Co", "Co", "B"], "cell": [[9.8848, 0.0, 0.0], [-4.9424, 8.560488, 0.0], [0.0, 0.0, 12.0507]], "positions": [[-0.082843, -0.044213, -0.098471], [-0.082843, 1.478741, 2.116433], [-0.010095, -0.002212, 4.028089], [-0.001669, 1.431875, 6.063226], [-0.001669, 0.002652, 8.005436], [-0.010095, 1.436739, 10.040573], [-1.251359, 2.153384, -0.018949], [-1.244555, 3.582741, 2.037499], [-1.258632, 2.157583, 4.036572], [-1.234388, 3.57524, 6.05843], [-1.239422, 2.146492, 8.017374], [-1.235958, 3.572263, 10.067561], [-2.472507, 4.283105, -0.019904], [-2.465064, 5.696725, 2.037499], [-2.471174, 4.283875, 4.006729], [-2.466477, 5.709281, 6.05843], [-2.472659, 4.283018, 8.022251], [-2.46984, 5.709409, 10.067561], [-3.706326, 6.405512, -0.018949], [-3.706326, 7.754798, 2.116433], [-3.706326, 6.397114, 4.036572], [-3.706326, 7.848529, 6.063226], [-3.706326, 6.419295, 8.017374], [-3.706326, 7.8388, 10.040573], [2.554991, -0.044213, -0.098471], [2.554991, 1.478741, 2.116433], [2.482243, -0.002212, 4.028089], [2.473817, 1.431875, 6.063226], [2.473817, 0.002652, 8.005436], [2.482243, 1.436739, 10.040573], [1.236074, 2.240218, -0.098471], [1.236074, 3.589504, 2.036911], [1.236074, 2.156215, 4.028089], [1.236074, 3.575721, 6.051288], [1.236074, 2.146486, 8.005436], [1.236074, 3.597901, 10.03209], [-0.005188, 4.29829, -0.019537], [0.002255, 5.71191, 2.037866], [-0.000412, 4.285606, 4.001101], [0.002407, 5.711997, 6.04641], [-0.003775, 4.285735, 8.010232], [0.000922, 5.71114, 10.061933], [-1.225697, 6.412274, -0.019537], [-1.218893, 7.841632, 2.036911], [-1.234294, 6.422752, 4.001101], [-1.23083, 7.848523, 6.051288], [-1.235864, 6.419775, 8.010232], [-1.211621, 7.837433, 10.03209], [4.957964, 0.001715, -0.019537], [4.957964, 1.432812, 2.037499], [4.944592, 0.00392, 4.001101], [4.946385, 1.427758, 6.05843], [4.946385, 0.006769, 8.010232], [4.944592, 1.430607, 10.067561], [3.723507, 2.153384, -0.018949], [3.716703, 3.582741, 2.037499], [3.730779, 2.157583, 4.036572], [3.706536, 3.57524, 6.05843], [3.71157, 2.146492, 8.017374], [3.708106, 3.572263, 10.067561], [2.477336, 4.29829, -0.019537], [2.469893, 5.71191, 2.037866], [2.47256, 4.285606, 4.001101], [2.469741, 5.711997, 6.04641], [2.475923, 4.285735, 8.010232], [2.471226, 5.71114, 10.061933], [1.236074, 6.424256, -0.023385], [1.236074, 7.848947, 2.037866], [1.236074, 6.424256, 4.006378], [1.236074, 7.848772, 6.04641], [1.236074, 6.424256, 8.00955], [1.236074, 7.850487, 10.061933], [7.398983, 0.001715, -0.019537], [7.398983, 1.432812, 2.037499], [7.412356, 0.00392, 4.001101], [7.410563, 1.427758, 6.05843], [7.410563, 0.006769, 8.010232], [7.412356, 1.430607, 10.067561], [6.178474, 2.146068, -0.019904], [6.178474, 3.57076, 2.041346], [6.178474, 2.144529, 4.006729], [6.178474, 3.57076, 6.059112], [6.178474, 2.146243, 8.022251], [6.178474, 3.57076, 10.062284], [4.944655, 4.283105, -0.019904], [4.937212, 5.696725, 2.037499], [4.943322, 4.283875, 4.006729], [4.938625, 5.709281, 6.05843], [4.944807, 4.283018, 8.022251], [4.941988, 5.709409, 10.067561], [3.697845, 6.412274, -0.019537], [3.691041, 7.841632, 2.036911], [3.706442, 6.422752, 4.001101], [3.702978, 7.848523, 6.051288], [3.708012, 6.419775, 8.010232], [3.683768, 7.837433, 10.03209], [1.236074, 0.717264, 1.008981]]}}, {"cell": "grain with one B", "site": "in place of one Co, 12 neighbours at 2.40–2.42 Å and the next at 3.52, -0.2 µB", "energy_from_the_grain_eV": 0.208, "dft_version": "0.2.0", "k_mesh": [3, 3, 3], "energy_eV": -487650.66984267795, "stress_GPa": [[0.8724, 0.0004, -0.0], [0.0004, 0.8719, -0.0], [-0.0, -0.0, 0.3334]], "total_site_moment_bohr_magnetons": 179.53, "start_made_by": "relaxation in the learned potential PET-OMat", "start_angstrom": {"symbols": ["B", "Co", "Co", "Co", "Co", "Co", "Co", "Co", "Co", "Co", "Co", "Co", "Co", "Co", "Co", "Co", "Co", "Co", "Co", "Co", "Co", "Co", "Co", "Co", "Co", "Co", "Co", "Co", "Co", "Co", "Co", "Co", "Co", "Co", "Co", "Co", "Co", "Co", "Co", "Co", "Co", "Co", "Co", "Co", "Co", "Co", "Co", "Co", "Co", "Co", "Co", "Co", "Co", "Co", "Co", "Co", "Co", "Co", "Co", "Co", "Co", "Co", "Co", "Co", "Co", "Co", "Co", "Co", "Co", "Co", "Co", "Co", "Co", "Co", "Co", "Co", "Co", "Co", "Co", "Co", "Co", "Co", "Co", "Co", "Co", "Co", "Co", "Co", "Co", "Co", "Co", "Co", "Co", "Co", "Co", "Co"], "cell": [[9.8848, 0.0, 0.0], [-4.9424, 8.560488, 0.0], [0.0, 0.0, 12.0507]], "positions": [[-0.022282, -0.009513, 0.004883], [0.000826, 1.395994, 1.969803], [0.001271, 0.004085, 4.023801], [0.000815, 1.430228, 6.030233], [0.001271, 0.004085, 8.036665], [0.000826, 1.395994, 10.090663], [-1.215868, 2.096554, 0.004883], [-1.233863, 3.566134, 2.004953], [-1.22668, 2.1415, 4.007095], [-1.234927, 3.567331, 6.030233], [-1.22668, 2.1415, 8.053371], [-1.233863, 3.566134, 10.055513], [-2.470332, 4.284096, 0.004883], [-2.473871, 5.713891, 2.004953], [-2.467639, 4.285651, 4.018883], [-2.473367, 5.712371, 6.030233], [-2.467639, 4.285651, 8.041584], [-2.473871, 5.713891, 10.055513], [-3.737567, 6.464266, 0.004883], [-3.735923, 7.868233, 1.969803], [-3.704049, 6.432429, 4.007095], [-3.706281, 7.851106, 6.030233], [-3.704049, 6.432429, 8.053371], [-3.735923, 7.868233, 10.090663], [2.422316, 0.012221, 0.004883], [2.481743, 1.436186, 2.021022], [2.46627, -0.000829, 4.006872], [2.467601, 1.428021, 6.030233], [2.46627, -0.000829, 8.053594], [2.481743, 1.436186, 10.039444], [1.218839, 2.096704, 0.004883], [1.235663, 3.566113, 2.005189], [1.229515, 2.141294, 4.006872], [1.236625, 3.567177, 6.030233], [1.229515, 2.141294, 8.053594], [1.235663, 3.566113, 10.055277], [0.001614, 4.28161, 0.004883], [0.000928, 5.710879, 2.010891], [0.001561, 4.284801, 4.017528], [0.000978, 5.710908, 6.030233], [0.001561, 4.284801, 8.042938], [0.000928, 5.710879, 10.049575], [-1.236513, 6.426107, 0.004883], [-1.239127, 7.852574, 2.005189], [-1.233775, 6.424466, 4.017528], [-1.237724, 7.852875, 6.030233], [-1.233775, 6.424466, 8.042938], [-1.239127, 7.852574, 10.055277], [4.943658, 0.005046, 0.004883], [4.943249, 1.431746, 2.015178], [4.943924, 0.001878, 4.019051], [4.943337, 1.429299, 6.030233], [4.943924, 0.001878, 8.041415], [4.943249, 1.431746, 10.045288], [3.706436, 2.143263, 0.004883], [3.708651, 3.570133, 2.015178], [3.706483, 2.14329, 4.026486], [3.706575, 3.571433, 6.030233], [3.706483, 2.14329, 8.03398], [3.708651, 3.570133, 10.045288], [2.473296, 4.283838, 0.004883], [2.475751, 5.713815, 2.004853], [2.470686, 4.285652, 4.019051], [2.475051, 5.71235, 6.030233], [2.470686, 4.285652, 8.041415], [2.475751, 5.713815, 10.055613], [1.240156, 6.426348, 0.004883], [1.240882, 7.85267, 2.004853], [1.237036, 6.424546, 4.017286], [1.239263, 7.852797, 6.030233], [1.237036, 6.424546, 8.04318], [1.240882, 7.85267, 10.055613], [7.466087, 0.013158, 0.004883], [7.404824, 1.436064, 2.020492], [7.421286, -0.000715, 4.007242], [7.418903, 1.428086, 6.030233], [7.421286, -0.000715, 8.053224], [7.404824, 1.436064, 10.039974], [6.18086, 2.143274, 0.004883], [6.177946, 3.57019, 2.01499], [6.181363, 2.143316, 4.026338], [6.180004, 3.571378, 6.030233], [6.181363, 2.143316, 8.034128], [6.177946, 3.57019, 10.045476], [4.943657, 4.286172, 0.004883], [4.943178, 5.699761, 2.020492], [4.943945, 4.286587, 4.026338], [4.943308, 5.715942, 6.030233], [4.943945, 4.286587, 8.034128], [4.943178, 5.699761, 10.039974], [3.741536, 6.464269, 0.004883], [3.737383, 7.868122, 1.969974], [3.707121, 6.432406, 4.007242], [3.707854, 7.851073, 6.030233], [3.707121, 6.432406, 8.053224], [3.737383, 7.868122, 10.090492]]}, "relaxed_by_dft_angstrom": {"symbols": ["B", "Co", "Co", "Co", "Co", "Co", "Co", "Co", "Co", "Co", "Co", "Co", "Co", "Co", "Co", "Co", "Co", "Co", "Co", "Co", "Co", "Co", "Co", "Co", "Co", "Co", "Co", "Co", "Co", "Co", "Co", "Co", "Co", "Co", "Co", "Co", "Co", "Co", "Co", "Co", "Co", "Co", "Co", "Co", "Co", "Co", "Co", "Co", "Co", "Co", "Co", "Co", "Co", "Co", "Co", "Co", "Co", "Co", "Co", "Co", "Co", "Co", "Co", "Co", "Co", "Co", "Co", "Co", "Co", "Co", "Co", "Co", "Co", "Co", "Co", "Co", "Co", "Co", "Co", "Co", "Co", "Co", "Co", "Co", "Co", "Co", "Co", "Co", "Co", "Co", "Co", "Co", "Co", "Co", "Co", "Co"], "cell": [[9.8848, 0.0, 0.0], [-4.9424, 8.560488, 0.0], [0.0, 0.0, 12.0507]], "positions": [[0.002079, 0.004552, 0.004883], [0.000996, 1.394795, 1.963885], [0.00093, 0.003888, 4.064094], [0.0009, 1.4323, 6.030233], [0.00093, 0.003888, 7.996372], [0.000996, 1.394795, 10.096581], [-1.215247, 2.095127, 0.004883], [-1.234014, 3.564811, 2.001757], [-1.225627, 2.141539, 3.996082], [-1.237164, 3.566061, 6.030233], [-1.225627, 2.141539, 8.064384], [-1.234014, 3.564811, 10.05871], [-2.47462, 4.281621, 0.004883], [-2.475092, 5.714422, 2.001757], [-2.466068, 4.286558, 4.012305], [-2.475585, 5.711069, 6.030233], [-2.466068, 4.286558, 8.048161], [-2.475092, 5.714422, 10.05871], [-3.738492, 6.465516, 0.004883], [-3.736877, 7.86898, 1.963885], [-3.703489, 6.433321, 3.996082], [-3.704444, 7.850144, 6.030233], [-3.703489, 6.433321, 8.064384], [-3.736877, 7.86898, 10.096581], [2.42164, 0.01194, 0.004883], [2.488891, 1.440313, 2.035561], [2.465509, -0.002677, 3.996152], [2.465075, 1.426563, 6.030233], [2.465509, -0.002677, 8.064314], [2.488891, 1.440313, 10.024905], [1.218258, 2.096258, 0.004883], [1.235771, 3.564901, 2.001902], [1.227534, 2.141559, 3.996152], [1.238929, 3.566077, 6.030233], [1.227534, 2.141559, 8.064314], [1.235771, 3.564901, 10.058564], [0.000904, 4.280053, 0.004883], [0.000815, 5.710813, 2.009517], [0.000906, 4.286383, 4.020558], [0.000864, 5.710842, 6.030233], [0.000906, 4.286383, 8.039908], [0.000815, 5.710813, 10.050949], [-1.238215, 6.426271, 0.004883], [-1.240122, 7.853273, 2.001902], [-1.232732, 6.423108, 4.020558], [-1.237525, 7.85542, 6.030233], [-1.232732, 6.423108, 8.039908], [-1.240122, 7.853273, 10.058564], [4.94343, 0.008995, 0.004883], [4.94337, 1.432315, 2.013824], [4.943319, -0.000928, 4.012372], [4.943323, 1.427955, 6.030233], [4.943319, -0.000928, 8.048094], [4.94337, 1.432315, 10.046642], [3.703219, 2.141406, 0.004883], [3.709204, 3.569953, 2.013824], [3.706658, 2.143391, 4.035047], [3.705404, 3.572093, 6.030233], [3.706658, 2.143391, 8.025419], [3.709204, 3.569953, 10.046642], [2.476603, 4.281666, 0.004883], [2.476739, 5.714396, 2.001919], [2.467953, 4.286531, 4.012372], [2.477334, 5.711076, 6.030233], [2.467953, 4.286531, 8.048094], [2.476739, 5.714396, 10.058547], [1.239888, 6.426193, 0.004883], [1.24188, 7.853236, 2.001919], [1.234519, 6.423093, 4.020602], [1.239302, 7.855411, 6.030233], [1.234519, 6.423093, 8.039864], [1.24188, 7.853236, 10.058547], [7.46547, 0.011554, 0.004883], [7.397875, 1.440172, 2.035617], [7.421126, -0.002689, 3.996166], [7.421561, 1.426558, 6.030233], [7.421126, -0.002689, 8.0643], [7.397875, 1.440172, 10.024849], [6.184062, 2.141295, 0.004883], [6.177414, 3.569883, 2.013866], [6.180067, 2.143378, 4.035066], [6.18121, 3.572074, 6.030233], [6.180067, 2.143378, 8.0254], [6.177414, 3.569883, 10.0466], [4.943544, 4.289934, 0.004883], [4.943261, 5.691688, 2.035617], [4.943352, 4.285433, 4.035066], [4.943313, 5.719008, 6.030233], [4.943352, 4.285433, 8.0254], [4.943261, 5.691688, 10.024849], [3.739839, 6.464536, 0.004883], [3.738563, 7.868803, 1.964009], [3.705332, 6.433254, 3.996166], [3.706242, 7.850143, 6.030233], [3.705332, 6.433254, 8.0643], [3.738563, 7.868803, 10.096457]]}}, {"cell": "clean (11-22) twin boundary", "dft_version": "0.2.0", "k_mesh": [5, 5, 2], "energy_eV": -410519.5424346271, "stress_GPa": [[1.3604, -0.0, -0.0], [-0.0, 0.4799, -0.1752], [-0.0, -0.1752, 0.0908]], "total_site_moment_bohr_magnetons": 152.52, "start_made_by": "relaxation in the learned potential PET-OMat", "start_angstrom": {"symbols": ["Co", "Co", "Co", "Co", "Co", "Co", "Co", "Co", "Co", "Co", "Co", "Co", "Co", "Co", "Co", "Co", "Co", "Co", "Co", "Co", "Co", "Co", "Co", "Co", "Co", "Co", "Co", "Co", "Co", "Co", "Co", "Co", "Co", "Co", "Co", "Co", "Co", "Co", "Co", "Co", "Co", "Co", "Co", "Co", "Co", "Co", "Co", "Co", "Co", "Co", "Co", "Co", "Co", "Co", "Co", "Co", "Co", "Co", "Co", "Co", "Co", "Co", "Co", "Co", "Co", "Co", "Co", "Co", "Co", "Co", "Co", "Co", "Co", "Co", "Co", "Co", "Co", "Co", "Co", "Co"], "cell": [[4.280244, 4.716176, -0.0], [-4.280244, 4.716176, -0.0], [0.0, 0.786029, 21.322806]], "positions": [[0.723944, 2.575243, 16.57412], [1.429356, 4.933331, 16.57412], [-1.423323, 6.639956, 17.659697], [-0.703622, 8.998044, 17.659697], [-3.556902, 5.983425, 18.693677], [1.429957, 3.625337, 18.693677], [2.86173, 5.321001, 19.757704], [-0.70843, 7.679089, 19.757704], [0.722395, 4.665199, 20.803039], [-2.849339, 7.023287, 20.803039], [2.862517, 3.218918, 0.538792], [-0.709217, 5.577006, 0.538792], [0.721608, 2.563116, 1.584127], [-2.848552, 4.921204, 1.584127], [-1.41678, 6.616868, 2.648154], [3.570079, 4.25878, 2.648154], [0.716799, 1.244161, 3.682134], [1.4365, 3.602249, 3.682134], [-1.416178, 5.308874, 4.767712], [-0.710766, 7.666962, 4.767712], [3.580911, 5.60091, 15.579038], [-1.427612, 7.958998, 15.579038], [0.703545, 3.863299, 14.423604], [-2.830489, 6.221387, 14.423604], [-1.425213, 7.945922, 13.262714], [-0.701731, 5.587834, 13.262714], [0.724181, 2.568097, 12.275909], [1.429119, 4.926185, 12.275909], [-1.421159, 6.626844, 11.177672], [-0.705785, 8.984932, 11.177672], [0.718963, 1.257273, 10.164159], [1.434337, 3.615361, 10.164159], [-1.415941, 5.31602, 9.065922], [-0.711003, 7.674108, 9.065922], [0.714909, 4.65437, 8.079118], [1.438391, 2.296283, 8.079118], [2.843667, 4.020818, 6.918227], [-0.690367, 6.378906, 6.918227], [1.440789, 2.283207, 5.762793], [-3.567734, 4.641295, 5.762793], [0.723944, 7.291419, 16.57412], [-2.850888, 4.933331, 16.57412], [2.856921, 6.639956, 17.659697], [-0.703622, 4.281868, 17.659697], [0.723342, 5.983425, 18.693677], [1.429957, 8.341513, 18.693677], [-1.418514, 5.321001, 19.757704], [-0.70843, 2.962913, 19.757704], [0.722395, 9.381375, 20.803039], [1.430905, 7.023287, 20.803039], [-1.417727, 3.218918, 0.538792], [-0.709217, 0.86083, 0.538792], [0.721608, 7.279292, 1.584127], [1.431692, 4.921204, 1.584127], [-1.41678, 1.900692, 2.648154], [-0.710165, 4.25878, 2.648154], [0.716799, 5.960337, 3.682134], [-2.843743, 3.602249, 3.682134], [2.864065, 5.308874, 4.767712], [-0.710766, 2.950786, 4.767712], [-0.699333, 5.60091, 15.579038], [-1.427612, 3.242822, 15.579038], [0.703545, 8.579475, 14.423604], [1.449755, 6.221387, 14.423604], [-1.425213, 3.229747, 13.262714], [3.578513, 5.587834, 13.262714], [0.724181, 7.284273, 12.275909], [-2.851125, 4.926185, 12.275909], [2.859085, 6.626844, 11.177672], [-0.705785, 4.268756, 11.177672], [0.718963, 5.973449, 10.164159], [-2.845907, 3.615361, 10.164159], [2.864303, 5.31602, 9.065922], [-0.711003, 2.957932, 9.065922], [-3.565335, 4.65437, 8.079118], [1.438391, 7.012458, 8.079118], [-1.436577, 4.020818, 6.918227], [-0.690367, 1.66273, 6.918227], [1.440789, 6.999383, 5.762793], [0.71251, 4.641295, 5.762793]]}, "relaxed_by_dft_angstrom": {"symbols": ["Co", "Co", "Co", "Co", "Co", "Co", "Co", "Co", "Co", "Co", "Co", "Co", "Co", "Co", "Co", "Co", "Co", "Co", "Co", "Co", "Co", "Co", "Co", "Co", "Co", "Co", "Co", "Co", "Co", "Co", "Co", "Co", "Co", "Co", "Co", "Co", "Co", "Co", "Co", "Co", "Co", "Co", "Co", "Co", "Co", "Co", "Co", "Co", "Co", "Co", "Co", "Co", "Co", "Co", "Co", "Co", "Co", "Co", "Co", "Co", "Co", "Co", "Co", "Co", "Co", "Co", "Co", "Co", "Co", "Co", "Co", "Co", "Co", "Co", "Co", "Co", "Co", "Co", "Co", "Co"], "cell": [[4.280244, 4.716176, 0.0], [-4.280244, 4.716176, 0.0], [0.0, 0.786029, 21.322806]], "positions": [[0.732962, 2.529974, 16.562484], [1.420337, 4.888062, 16.562484], [-1.426936, 6.599823, 17.658093], [-0.700009, 8.957911, 17.658093], [-3.56011, 5.962594, 18.68955], [1.433165, 3.604506, 18.68955], [2.861705, 5.31477, 19.758347], [-0.708406, 7.672858, 19.758347], [0.724321, 4.660887, 20.80102], [-2.851266, 7.018975, 20.80102], [2.864443, 3.22323, 0.540811], [-0.711144, 5.581318, 0.540811], [0.721583, 2.569347, 1.583484], [-2.848528, 4.927435, 1.583484], [-1.419988, 6.637699, 2.652281], [3.573287, 4.279611, 2.652281], [0.713186, 1.284294, 3.683738], [1.440113, 3.642382, 3.683738], [-1.40716, 5.354143, 4.779347], [-0.719785, 7.712231, 4.779347], [3.563577, 5.572901, 15.574572], [-1.410278, 7.930989, 15.574572], [0.697778, 3.814383, 14.421093], [-2.824722, 6.172471, 14.421093], [-1.410593, 7.943969, 13.262418], [-0.716351, 5.585881, 13.262418], [0.733114, 2.537089, 12.284213], [1.420186, 4.895177, 12.284213], [-1.429402, 6.611504, 11.176826], [-0.697543, 8.969592, 11.176826], [0.71072, 1.272613, 10.165005], [1.442579, 3.630701, 10.165005], [-1.407008, 5.347028, 9.057618], [-0.719936, 7.705116, 9.057618], [0.729529, 4.656324, 8.079413], [1.423771, 2.298236, 8.079413], [2.8379, 4.069734, 6.920738], [-0.6846, 6.427822, 6.920738], [1.423455, 2.311216, 5.76726], [-3.5504, 4.669304, 5.76726], [0.732962, 7.24615, 16.562484], [-2.859907, 4.888062, 16.562484], [2.853308, 6.599823, 17.658093], [-0.700009, 4.241735, 17.658093], [0.720134, 5.962594, 18.68955], [1.433165, 8.320682, 18.68955], [-1.418539, 5.31477, 19.758347], [-0.708406, 2.956682, 19.758347], [0.724321, 9.377063, 20.80102], [1.428978, 7.018975, 20.80102], [-1.415801, 3.22323, 0.540811], [-0.711144, 0.865142, 0.540811], [0.721583, 7.285523, 1.583484], [1.431716, 4.927435, 1.583484], [-1.419988, 1.921523, 2.652281], [-0.706957, 4.279611, 2.652281], [0.713186, 6.00047, 3.683738], [-2.840131, 3.642382, 3.683738], [2.873084, 5.354143, 4.779347], [-0.719785, 2.996055, 4.779347], [-0.716667, 5.572901, 15.574572], [-1.410278, 3.214813, 15.574572], [0.697778, 8.530559, 14.421093], [1.455522, 6.172471, 14.421093], [-1.410593, 3.227793, 13.262418], [3.563893, 5.585881, 13.262418], [0.733114, 7.253265, 12.284213], [-2.860058, 4.895177, 12.284213], [2.850842, 6.611504, 11.176826], [-0.697543, 4.253416, 11.176826], [0.71072, 5.988789, 10.165005], [-2.837665, 3.630701, 10.165005], [2.873236, 5.347028, 9.057618], [-0.719936, 2.98894, 9.057618], [-3.550715, 4.656324, 8.079413], [1.423771, 7.014412, 8.079413], [-1.442344, 4.069734, 6.920738], [-0.6846, 1.711646, 6.920738], [1.423455, 7.027392, 5.76726], [0.729844, 4.669304, 5.76726]]}}, {"cell": "(11-22) twin boundary with one B", "site": "interstitial, 9 neighbours at 1.98–2.63 Å and the next at 3.34", "energy_from_the_grain_eV": -1.279, "dft_version": "0.2.0", "k_mesh": [5, 5, 2], "energy_eV": -410676.69183130213, "stress_GPa": [[-0.0269, 0.0716, -0.0301], [0.0716, -0.917, -0.0347], [-0.0301, -0.0347, -0.8215]], "total_site_moment_bohr_magnetons": 150.99, "start_made_by": "relaxation in the learned potential PET-OMat", "start_angstrom": {"symbols": ["Co", "Co", "Co", "Co", "Co", "Co", "Co", "Co", "Co", "Co", "Co", "Co", "Co", "Co", "Co", "Co", "Co", "Co", "Co", "Co", "Co", "Co", "Co", "Co", "Co", "Co", "Co", "Co", "Co", "Co", "Co", "Co", "Co", "Co", "Co", "Co", "Co", "Co", "Co", "Co", "Co", "Co", "Co", "Co", "Co", "Co", "Co", "Co", "Co", "Co", "Co", "Co", "Co", "Co", "Co", "Co", "Co", "Co", "Co", "Co", "Co", "Co", "Co", "Co", "Co", "Co", "Co", "Co", "Co", "Co", "Co", "Co", "Co", "Co", "Co", "Co", "Co", "Co", "Co", "Co", "B"], "cell": [[4.280244, 4.716176, 0.0], [-4.280244, 4.716176, 0.0], [0.0, 0.786029, 21.322806]], "positions": [[0.730346, 2.534125, 16.570237], [1.418791, 4.892334, 16.569606], [-1.42984, 6.603639, 17.663675], [-0.7017, 8.961932, 17.662515], [-3.563184, 5.96647, 18.692658], [1.431617, 3.608773, 18.691757], [2.859091, 5.317959, 19.759237], [-0.709654, 7.677229, 19.759115], [0.722121, 4.665041, 20.799234], [-2.85205, 7.023872, 20.798386], [2.861846, 3.225745, 0.538933], [-0.711771, 5.58525, 0.536884], [0.718096, 2.57453, 1.576858], [-2.850028, 4.933699, 1.575098], [-1.42303, 6.634979, 2.649084], [3.580256, 4.281656, 2.640858], [0.722201, 1.286134, 3.679929], [1.443258, 3.660938, 3.653591], [-1.417126, 5.34887, 4.813935], [-0.720563, 7.691725, 4.747935], [3.562185, 5.577643, 15.585854], [-1.41385, 7.934453, 15.583167], [0.694554, 3.815764, 14.432891], [-2.827988, 6.173766, 14.433259], [-1.415461, 7.939922, 13.273408], [-0.719855, 5.584037, 13.27604], [0.727275, 2.537718, 12.301234], [1.418066, 4.897975, 12.304779], [-1.434179, 6.603119, 11.190096], [-0.691819, 8.965533, 11.197765], [0.717139, 1.269801, 10.178527], [1.444352, 3.642756, 10.202728], [-1.419067, 5.337192, 9.033799], [-0.722495, 7.679422, 9.098368], [0.741707, 4.68516, 8.098546], [1.413768, 2.378174, 8.132051], [2.836346, 4.097552, 6.926284], [-0.601865, 6.52016, 6.924406], [1.414234, 2.400195, 5.722262], [-3.583397, 4.608613, 5.720826], [0.730077, 7.250325, 16.570386], [-2.861066, 4.89201, 16.56943], [2.850259, 6.604021, 17.663995], [-0.701671, 4.245766, 17.661959], [0.717069, 5.966254, 18.692471], [1.431574, 8.325335, 18.691606], [-1.421238, 5.318253, 19.759661], [-0.709625, 2.961757, 19.759012], [0.72206, 9.380645, 20.799485], [1.428718, 7.024643, 20.796975], [-1.417204, 3.228166, 0.540884], [-0.711605, 0.869119, 0.5348], [0.720913, 7.2881, 1.575855], [1.431483, 4.935427, 1.572393], [-1.416208, 1.919673, 2.643661], [-0.710399, 4.292715, 2.654438], [0.710871, 6.006547, 3.677008], [-2.832425, 3.641582, 3.663063], [2.880935, 5.347838, 4.764271], [-0.70306, 2.995523, 4.755441], [-0.718407, 5.577927, 15.584069], [-1.413668, 3.217753, 15.582283], [0.694059, 8.531531, 14.432669], [1.452879, 6.174604, 14.434378], [-1.414112, 3.227909, 13.271441], [3.560397, 5.584174, 13.278644], [0.730287, 7.251286, 12.302741], [-2.863083, 4.896844, 12.301802], [2.852653, 6.60411, 11.195984], [-0.701956, 4.260892, 11.184159], [0.706385, 5.990015, 10.181047], [-2.831233, 3.623789, 10.195786], [2.878504, 5.336757, 9.083729], [-0.704822, 2.983759, 9.090978], [-3.58787, 4.590244, 8.140229], [1.467459, 7.003945, 8.095156], [-1.329505, 3.972708, 6.925313], [-0.63347, 1.663694, 6.92595], [1.469106, 7.02251, 5.760593], [0.744747, 4.704641, 5.757298], [-2.379348, 5.581209, 6.927408]]}, "relaxed_by_dft_angstrom": {"symbols": ["Co", "Co", "Co", "Co", "Co", "Co", "Co", "Co", "Co", "Co", "Co", "Co", "Co", "Co", "Co", "Co", "Co", "Co", "Co", "Co", "Co", "Co", "Co", "Co", "Co", "Co", "Co", "Co", "Co", "Co", "Co", "Co", "Co", "Co", "Co", "Co", "Co", "Co", "Co", "Co", "Co", "Co", "Co", "Co", "Co", "Co", "Co", "Co", "Co", "Co", "Co", "Co", "Co", "Co", "Co", "Co", "Co", "Co", "Co", "Co", "Co", "Co", "Co", "Co", "Co", "Co", "Co", "Co", "Co", "Co", "Co", "Co", "Co", "Co", "Co", "Co", "Co", "Co", "Co", "Co", "B"], "cell": [[4.280244, 4.716176, 0.0], [-4.280244, 4.716176, 0.0], [0.0, 0.786029, 21.322806]], "positions": [[0.729844, 2.52023, 16.568893], [1.418365, 4.878175, 16.568973], [-1.434711, 6.591298, 17.663144], [-0.700394, 8.947109, 17.662849], [-3.569269, 5.963738, 18.695072], [1.432443, 3.605127, 18.69335], [2.853977, 5.311218, 19.756585], [-0.710328, 7.674553, 19.76137], [0.717854, 4.659657, 20.795262], [-2.852653, 7.02402, 20.799559], [2.857466, 3.230387, 0.536311], [-0.71284, 5.585884, 0.533654], [0.71398, 2.583357, 1.580933], [-2.855759, 4.943269, 1.570232], [-1.42471, 6.634397, 2.639513], [3.577051, 4.291767, 2.641736], [0.73367, 1.283444, 3.687902], [1.438037, 3.661077, 3.652551], [-1.425425, 5.352437, 4.82502], [-0.7169, 7.694177, 4.737052], [3.563534, 5.563173, 15.597113], [-1.413598, 7.92076, 15.585035], [0.690499, 3.803232, 14.436668], [-2.826949, 6.164776, 14.436271], [-1.418259, 7.960322, 13.271667], [-0.722136, 5.599346, 13.279757], [0.72704, 2.545518, 12.298274], [1.413212, 4.906504, 12.311048], [-1.433885, 6.603368, 11.195906], [-0.693151, 8.975044, 11.199007], [0.727891, 1.268545, 10.169068], [1.441941, 3.648486, 10.209142], [-1.422789, 5.339452, 9.019038], [-0.712082, 7.682972, 9.109782], [0.738332, 4.693445, 8.101741], [1.423167, 2.391181, 8.149506], [2.824793, 4.111781, 6.923533], [-0.593311, 6.529481, 6.924411], [1.417128, 2.412587, 5.719921], [-3.595192, 4.589469, 5.720566], [0.729164, 7.236312, 16.568774], [-2.86118, 4.87673, 16.568407], [2.845614, 6.592471, 17.663896], [-0.70113, 4.231785, 17.661065], [0.710341, 5.962978, 18.692817], [1.432791, 8.322241, 18.692591], [-1.426025, 5.312908, 19.760011], [-0.710977, 2.960961, 19.762065], [0.718826, 9.373919, 20.7957], [1.428859, 7.021812, 20.795481], [-1.420976, 3.231745, 0.543811], [-0.711672, 0.86794, 0.526486], [0.717108, 7.289543, 1.571881], [1.430211, 4.943418, 1.570852], [-1.413567, 1.915423, 2.634951], [-0.713191, 4.314092, 2.654766], [0.710971, 6.007616, 3.669482], [-2.828238, 3.642077, 3.652135], [2.875577, 5.34884, 4.747845], [-0.708687, 3.000021, 4.732452], [-0.71893, 5.563782, 15.591068], [-1.412611, 3.201659, 15.580709], [0.691379, 8.518999, 14.43633], [1.455149, 6.162713, 14.438261], [-1.416331, 3.24948, 13.264669], [3.558042, 5.598892, 13.287978], [0.731613, 7.254598, 12.306949], [-2.870148, 4.906045, 12.310151], [2.85796, 6.602026, 11.20127], [-0.702757, 4.282654, 11.182519], [0.709974, 5.996136, 10.187276], [-2.82617, 3.631015, 10.203198], [2.876507, 5.331194, 9.094744], [-0.709273, 2.985837, 9.109837], [-3.5899, 4.571972, 8.125063], [1.488945, 7.004844, 8.094149], [-1.32199, 3.936437, 6.92315], [-0.607288, 1.656644, 6.925228], [1.487753, 7.02999, 5.760943], [0.739419, 4.720894, 5.754652], [-2.364259, 5.614449, 6.923236]]}}, {"cell": "clean (10-13) twin boundary", "dft_version": "0.2.0", "k_mesh": [5, 4, 2], "energy_eV": -492624.10364061885, "stress_GPa": [[1.2645, -0.041, 0.0491], [-0.041, -0.2056, 0.6245], [0.0491, 0.6245, -1.3736]], "total_site_moment_bohr_magnetons": 182.85, "start_made_by": "relaxation in the learned potential PET-OMat", "start_angstrom": {"symbols": ["Co", "Co", "Co", "Co", "Co", "Co", "Co", "Co", "Co", "Co", "Co", "Co", "Co", "Co", "Co", "Co", "Co", "Co", "Co", "Co", "Co", "Co", "Co", "Co", "Co", "Co", "Co", "Co", "Co", "Co", "Co", "Co", "Co", "Co", "Co", "Co", "Co", "Co", "Co", "Co", "Co", "Co", "Co", "Co", "Co", "Co", "Co", "Co", "Co", "Co", "Co", "Co", "Co", "Co", "Co", "Co", "Co", "Co", "Co", "Co", "Co", "Co", "Co", "Co", "Co", "Co", "Co", "Co", "Co", "Co", "Co", "Co", "Co", "Co", "Co", "Co", "Co", "Co", "Co", "Co", "Co", "Co", "Co", "Co", "Co", "Co", "Co", "Co", "Co", "Co", "Co", "Co", "Co", "Co", "Co", "Co"], "cell": [[7.4136, -0.0, -0.0], [-1.2356, 7.573413, -0.0], [-1.215007, 3.408036, 18.323157]], "positions": [[-0.071308, 6.622977, 14.481164], [2.400143, 10.134631, 14.23582], [1.165683, 8.470798, 15.61734], [-0.070311, 4.372035, 15.399248], [2.402095, 10.296046, 16.721732], [1.16606, 6.199172, 16.549107], [-0.068477, 4.54036, 17.865821], [-0.068237, 8.03134, 17.679883], [2.383431, 2.960263, 0.669732], [2.383671, 6.451243, 0.483794], [1.149134, 4.792431, 1.800508], [-0.086902, 0.695556, 1.627882], [2.385504, 6.619567, 2.950367], [1.149511, 2.520805, 2.732275], [-0.084949, 0.856972, 4.113794], [2.386501, 4.368625, 3.86845], [3.635179, 8.303129, 13.210129], [1.162331, 4.779273, 13.293184], [-0.075213, 2.949952, 12.064503], [-0.074289, 6.498415, 12.054003], [1.15883, 4.775444, 10.830948], [1.159183, 8.288173, 10.879035], [2.392717, 6.615387, 9.615849], [1.15929, 2.550564, 9.904503], [1.155904, 8.441039, 8.445111], [-0.077523, 4.376215, 8.733765], [1.156011, 2.70343, 7.470579], [1.156364, 6.216159, 7.518666], [2.389483, 4.493188, 6.295611], [2.390407, 8.041651, 6.285111], [1.152863, 6.21233, 5.05643], [1.151215, 2.688474, 5.139485], [2.399892, 6.622977, 14.481164], [4.871343, 10.134631, 14.23582], [3.636883, 8.470798, 15.61734], [2.400889, 4.372035, 15.399248], [4.873295, 10.296046, 16.721732], [3.63726, 6.199172, 16.549107], [2.402723, 4.54036, 17.865821], [2.402963, 8.03134, 17.679883], [4.854631, 2.960263, 0.669732], [4.854871, 6.451243, 0.483794], [3.620334, 4.792431, 1.800508], [2.384298, 0.695556, 1.627882], [4.856704, 6.619567, 2.950367], [3.620711, 2.520805, 2.732275], [2.386251, 0.856972, 4.113794], [4.857701, 4.368625, 3.86845], [-1.307221, 8.303129, 13.210129], [3.633531, 4.779273, 13.293184], [2.395987, 2.949952, 12.064503], [2.396911, 6.498415, 12.054003], [3.63003, 4.775444, 10.830948], [3.630383, 8.288173, 10.879035], [4.863917, 6.615387, 9.615849], [3.63049, 2.550564, 9.904503], [3.627104, 8.441039, 8.445111], [2.393677, 4.376215, 8.733765], [3.627211, 2.70343, 7.470579], [3.627564, 6.216159, 7.518666], [4.860683, 4.493188, 6.295611], [4.861607, 8.041651, 6.285111], [3.624063, 6.21233, 5.05643], [3.622415, 2.688474, 5.139485], [4.871092, 6.622977, 14.481164], [-0.071057, 10.134631, 14.23582], [-1.305517, 8.470798, 15.61734], [4.872089, 4.372035, 15.399248], [-0.069105, 10.296046, 16.721732], [-1.30514, 6.199172, 16.549107], [4.873923, 4.54036, 17.865821], [4.874163, 8.03134, 17.679883], [-0.087769, 2.960263, 0.669732], [-0.087529, 6.451243, 0.483794], [6.091534, 4.792431, 1.800508], [4.855498, 0.695556, 1.627882], [-0.085696, 6.619567, 2.950367], [6.091911, 2.520805, 2.732275], [4.857451, 0.856972, 4.113794], [-0.084699, 4.368625, 3.86845], [1.163979, 8.303129, 13.210129], [6.104731, 4.779273, 13.293184], [4.867187, 2.949952, 12.064503], [4.868111, 6.498415, 12.054003], [6.10123, 4.775444, 10.830948], [-1.312017, 8.288173, 10.879035], [-0.078483, 6.615387, 9.615849], [6.10169, 2.550564, 9.904503], [-1.315296, 8.441039, 8.445111], [4.864877, 4.376215, 8.733765], [6.098411, 2.70343, 7.470579], [6.098764, 6.216159, 7.518666], [-0.081717, 4.493188, 6.295611], [-0.080793, 8.041651, 6.285111], [6.095263, 6.21233, 5.05643], [6.093615, 2.688474, 5.139485]]}, "relaxed_by_dft_angstrom": {"symbols": ["Co", "Co", "Co", "Co", "Co", "Co", "Co", "Co", "Co", "Co", "Co", "Co", "Co", "Co", "Co", "Co", "Co", "Co", "Co", "Co", "Co", "Co", "Co", "Co", "Co", "Co", "Co", "Co", "Co", "Co", "Co", "Co", "Co", "Co", "Co", "Co", "Co", "Co", "Co", "Co", "Co", "Co", "Co", "Co", "Co", "Co", "Co", "Co", "Co", "Co", "Co", "Co", "Co", "Co", "Co", "Co", "Co", "Co", "Co", "Co", "Co", "Co", "Co", "Co", "Co", "Co", "Co", "Co", "Co", "Co", "Co", "Co", "Co", "Co", "Co", "Co", "Co", "Co", "Co", "Co", "Co", "Co", "Co", "Co", "Co", "Co", "Co", "Co", "Co", "Co", "Co", "Co", "Co", "Co", "Co", "Co"], "cell": [[7.4136, 0.0, 0.0], [-1.2356, 7.573413, 0.0], [-1.215007, 3.408036, 18.323157]], "positions": [[-0.06932, 6.64885, 14.47396], [2.400984, 10.188951, 14.239893], [1.166637, 8.493924, 15.610114], [-0.069882, 4.396785, 15.414468], [2.402877, 10.306472, 16.720107], [1.166482, 6.215333, 16.553379], [-0.067511, 4.54457, 17.866509], [-0.068581, 8.035026, 17.674411], [2.383775, 2.956576, 0.675203], [2.382705, 6.447033, 0.483105], [1.148712, 4.776269, 1.796236], [-0.087683, 0.68513, 1.629508], [2.385076, 6.594818, 2.935146], [1.148557, 2.497679, 2.739501], [-0.08579, 0.802652, 4.109722], [2.384514, 4.342753, 3.875654], [3.637808, 8.35349, 13.205769], [1.164238, 4.825351, 13.292336], [-0.073833, 2.960245, 12.063854], [-0.073758, 6.544958, 12.053278], [1.159217, 4.806254, 10.841246], [1.15712, 8.32475, 10.874947], [2.392562, 6.612077, 9.636264], [1.158405, 2.586865, 9.895426], [1.156789, 8.404738, 8.454189], [-0.077368, 4.379525, 8.713351], [1.158074, 2.666853, 7.474667], [1.155977, 6.185349, 7.508368], [2.388952, 4.446644, 6.296336], [2.389027, 8.031358, 6.285761], [1.150956, 6.166251, 5.057279], [1.148586, 2.638112, 5.143846], [2.40188, 6.64885, 14.47396], [4.872184, 10.188951, 14.239893], [3.637837, 8.493924, 15.610114], [2.401318, 4.396785, 15.414468], [4.874077, 10.306472, 16.720107], [3.637682, 6.215333, 16.553379], [2.403689, 4.54457, 17.866509], [2.402619, 8.035026, 17.674411], [4.854975, 2.956576, 0.675203], [4.853905, 6.447033, 0.483105], [3.619912, 4.776269, 1.796236], [2.383517, 0.68513, 1.629508], [4.856276, 6.594818, 2.935146], [3.619757, 2.497679, 2.739501], [2.38541, 0.802652, 4.109722], [4.855714, 4.342753, 3.875654], [-1.304592, 8.35349, 13.205769], [3.635438, 4.825351, 13.292336], [2.397367, 2.960245, 12.063854], [2.397442, 6.544958, 12.053278], [3.630417, 4.806254, 10.841246], [3.62832, 8.32475, 10.874947], [4.863762, 6.612077, 9.636264], [3.629605, 2.586865, 9.895426], [3.627989, 8.404738, 8.454189], [2.393832, 4.379525, 8.713351], [3.629274, 2.666853, 7.474667], [3.627177, 6.185349, 7.508368], [4.860152, 4.446644, 6.296336], [4.860227, 8.031358, 6.285761], [3.622156, 6.166251, 5.057279], [3.619786, 2.638112, 5.143846], [4.87308, 6.64885, 14.47396], [-0.070216, 10.188951, 14.239893], [-1.304563, 8.493924, 15.610114], [4.872518, 4.396785, 15.414468], [-0.068323, 10.306472, 16.720107], [-1.304718, 6.215333, 16.553379], [4.874889, 4.54457, 17.866509], [4.873819, 8.035026, 17.674411], [-0.087425, 2.956576, 0.675203], [-0.088495, 6.447033, 0.483105], [6.091112, 4.776269, 1.796236], [4.854717, 0.68513, 1.629508], [-0.086124, 6.594818, 2.935146], [6.090957, 2.497679, 2.739501], [4.85661, 0.802652, 4.109722], [-0.086686, 4.342753, 3.875654], [1.166608, 8.35349, 13.205769], [6.106638, 4.825351, 13.292336], [4.868567, 2.960245, 12.063854], [4.868642, 6.544958, 12.053278], [6.101617, 4.806254, 10.841246], [-1.31408, 8.32475, 10.874947], [-0.078638, 6.612077, 9.636264], [6.100805, 2.586865, 9.895426], [-1.314411, 8.404738, 8.454189], [4.865032, 4.379525, 8.713351], [6.100474, 2.666853, 7.474667], [6.098377, 6.185349, 7.508368], [-0.082248, 4.446644, 6.296336], [-0.082173, 8.031358, 6.285761], [6.093356, 6.166251, 5.057279], [6.090986, 2.638112, 5.143846]]}}, {"cell": "(10-13) twin boundary with one B", "site": "interstitial, with like sites only 2.47 Å apart, 9 neighbours at 1.97–2.58 Å and the next at 3.43", "energy_from_the_grain_eV": -1.246, "dft_version": "0.2.0", "k_mesh": [5, 4, 2], "energy_eV": -492781.2248438248, "stress_GPa": [[-0.2769, -0.024, 0.0551], [-0.024, -1.0737, 0.5777], [0.0551, 0.5777, -1.9238]], "total_site_moment_bohr_magnetons": 181.09, "start_made_by": "relaxation in the learned potential PET-OMat", "start_angstrom": {"symbols": ["Co", "Co", "Co", "Co", "Co", "Co", "Co", "Co", "Co", "Co", "Co", "Co", "Co", "Co", "Co", "Co", "Co", "Co", "Co", "Co", "Co", "Co", "Co", "Co", "Co", "Co", "Co", "Co", "Co", "Co", "Co", "Co", "Co", "Co", "Co", "Co", "Co", "Co", "Co", "Co", "Co", "Co", "Co", "Co", "Co", "Co", "Co", "Co", "Co", "Co", "Co", "Co", "Co", "Co", "Co", "Co", "Co", "Co", "Co", "Co", "Co", "Co", "Co", "Co", "Co", "Co", "Co", "Co", "Co", "Co", "Co", "Co", "Co", "Co", "Co", "Co", "Co", "Co", "Co", "Co", "Co", "Co", "Co", "Co", "Co", "Co", "Co", "Co", "Co", "Co", "Co", "Co", "Co", "Co", "Co", "Co", "B"], "cell": [[7.4136, 0.0, 0.0], [-1.2356, 7.573413, 0.0], [-1.215007, 3.408036, 18.323157]], "positions": [[-0.079529, 6.640803, 14.504768], [2.401731, 10.183997, 14.21012], [1.166817, 8.506235, 15.631593], [-0.069082, 4.39999, 15.432254], [2.401956, 10.311482, 16.716001], [1.167656, 6.216824, 16.568541], [-0.066882, 4.545431, 17.879017], [-0.069886, 8.036115, 17.683746], [2.383908, 2.957423, 0.684734], [2.38379, 6.447953, 0.487698], [1.148855, 4.777139, 1.802174], [-0.08854, 0.684437, 1.6356], [2.38468, 6.593941, 2.93859], [1.148653, 2.496555, 2.744295], [-0.086746, 0.80119, 4.112179], [2.383613, 4.340574, 3.88122], [3.704996, 8.321343, 13.268681], [1.158799, 4.862264, 13.307429], [-0.070428, 2.966742, 12.068552], [-0.079701, 6.561039, 12.058745], [1.154021, 4.841733, 10.83834], [1.089903, 8.291862, 10.817546], [2.393453, 6.614198, 9.621393], [1.150371, 2.605256, 9.894214], [1.158311, 8.410188, 8.443661], [-0.074623, 4.378567, 8.7053], [1.161814, 2.666828, 7.473208], [1.157465, 6.184932, 7.502102], [2.388961, 4.444447, 6.300367], [2.389603, 8.029224, 6.282069], [1.150878, 6.164548, 5.057021], [1.144928, 2.636435, 5.144814], [2.402633, 6.657926, 14.496994], [4.880804, 10.202061, 14.253066], [3.638208, 8.505141, 15.631155], [2.404927, 4.399277, 15.41618], [4.87593, 10.308248, 16.732014], [3.639505, 6.215905, 16.567508], [2.404024, 4.544975, 17.872615], [2.403081, 8.03501, 17.687585], [4.854467, 2.957094, 0.684219], [4.852017, 6.447405, 0.487717], [3.618933, 4.776508, 1.803685], [2.384714, 0.685138, 1.635528], [4.855208, 6.594004, 2.937869], [3.619567, 2.497018, 2.747755], [2.384478, 0.801707, 4.112679], [4.853641, 4.340348, 3.880132], [-1.30383, 8.363055, 13.209252], [3.633107, 4.857784, 13.303177], [2.347353, 3.066032, 12.070961], [2.395665, 6.59314, 12.058276], [3.628774, 4.837633, 10.841676], [3.695703, 8.28703, 10.816014], [4.877938, 6.593042, 9.61702], [3.631096, 2.581017, 9.934763], [3.630131, 8.40939, 8.442698], [2.398676, 4.378118, 8.722304], [3.631136, 2.671477, 7.491259], [3.629399, 6.18266, 7.504859], [4.860261, 4.442802, 6.298603], [4.861267, 8.029476, 6.285211], [3.622104, 6.16339, 5.058239], [3.616491, 2.634007, 5.155027], [4.885269, 6.635812, 14.50103], [-0.07727, 10.208875, 14.251765], [-1.304247, 8.497779, 15.617081], [4.870312, 4.391088, 15.419324], [-0.069214, 10.309573, 16.730643], [-1.305029, 6.214596, 16.574896], [4.874557, 4.543494, 17.874493], [4.875457, 8.035867, 17.683618], [-0.088095, 2.957136, 0.68688], [-0.088485, 6.447413, 0.491603], [6.089414, 4.77724, 1.801967], [4.854228, 0.685391, 1.634554], [-0.08622, 6.594957, 2.938247], [6.090299, 2.496931, 2.74392], [4.855655, 0.800786, 4.112492], [-0.087931, 4.341606, 3.876373], [1.099545, 8.324291, 13.271293], [6.119337, 4.843905, 13.311353], [4.921017, 3.063005, 12.070707], [4.878919, 6.552765, 12.058206], [6.114693, 4.823697, 10.833926], [-1.31498, 8.331741, 10.880317], [-0.089397, 6.599523, 9.614888], [6.111301, 2.598585, 9.891076], [-1.312573, 8.405063, 8.456915], [4.865455, 4.368991, 8.718654], [6.105099, 2.664884, 7.47015], [6.099229, 6.184297, 7.4957], [-0.081913, 4.44505, 6.292551], [-0.082937, 8.030554, 6.285521], [6.092484, 6.16351, 5.053917], [6.088088, 2.636271, 5.142941], [2.396861, 9.128097, 12.041916]]}, "relaxed_by_dft_angstrom": {"symbols": ["Co", "Co", "Co", "Co", "Co", "Co", "Co", "Co", "Co", "Co", "Co", "Co", "Co", "Co", "Co", "Co", "Co", "Co", "Co", "Co", "Co", "Co", "Co", "Co", "Co", "Co", "Co", "Co", "Co", "Co", "Co", "Co", "Co", "Co", "Co", "Co", "Co", "Co", "Co", "Co", "Co", "Co", "Co", "Co", "Co", "Co", "Co", "Co", "Co", "Co", "Co", "Co", "Co", "Co", "Co", "Co", "Co", "Co", "Co", "Co", "Co", "Co", "Co", "Co", "Co", "Co", "Co", "Co", "Co", "Co", "Co", "Co", "Co", "Co", "Co", "Co", "Co", "Co", "Co", "Co", "Co", "Co", "Co", "Co", "Co", "Co", "Co", "Co", "Co", "Co", "Co", "Co", "Co", "Co", "Co", "Co", "B"], "cell": [[7.4136, 0.0, 0.0], [-1.2356, 7.573413, 0.0], [-1.215007, 3.408036, 18.323157]], "positions": [[-0.079846, 6.637819, 14.511529], [2.400385, 10.161293, 14.199924], [1.168862, 8.499234, 15.64399], [-0.068583, 4.397203, 15.423301], [2.400661, 10.31748, 16.707611], [1.164827, 6.215675, 16.566245], [-0.067874, 4.543669, 17.87701], [-0.072309, 8.035188, 17.687803], [2.383819, 2.957793, 0.682863], [2.384151, 6.449492, 0.485234], [1.149836, 4.778345, 1.802114], [-0.089266, 0.684308, 1.635407], [2.38469, 6.596874, 2.934782], [1.148456, 2.498913, 2.745335], [-0.087019, 0.805994, 4.107579], [2.383607, 4.345867, 3.881986], [3.702699, 8.296157, 13.278337], [1.157346, 4.843277, 13.299615], [-0.073395, 2.937909, 12.068293], [-0.078956, 6.560446, 12.059003], [1.152939, 4.827228, 10.842229], [1.096348, 8.276172, 10.812702], [2.394658, 6.618548, 9.627731], [1.155413, 2.598333, 9.892047], [1.161535, 8.408407, 8.428944], [-0.071452, 4.382845, 8.714534], [1.163992, 2.672394, 7.472589], [1.156534, 6.190834, 7.501004], [2.389705, 4.449475, 6.301824], [2.390056, 8.038202, 6.280145], [1.150739, 6.17272, 5.061632], [1.143601, 2.645806, 5.140401], [2.400568, 6.658781, 14.490252], [4.876005, 10.192837, 14.256191], [3.635868, 8.498896, 15.643672], [2.404971, 4.396767, 15.413291], [4.876675, 10.308116, 16.733116], [3.640254, 6.214675, 16.56361], [2.403852, 4.544811, 17.8721], [2.402531, 8.030712, 17.693003], [4.85385, 2.957365, 0.681748], [4.85039, 6.448065, 0.48455], [3.618983, 4.776552, 1.806019], [2.384423, 0.686504, 1.634025], [4.855353, 6.596803, 2.934447], [3.619511, 2.500223, 2.751365], [2.384686, 0.806865, 4.108997], [4.85313, 4.345143, 3.881343], [-1.306818, 8.360523, 13.204297], [3.632893, 4.832, 13.299158], [2.343361, 3.089591, 12.074647], [2.396574, 6.591765, 12.056623], [3.629673, 4.814747, 10.845165], [3.69578, 8.272521, 10.81161], [4.879617, 6.596818, 9.61728], [3.632003, 2.566456, 9.944668], [3.630816, 8.407726, 8.428674], [2.400187, 4.385977, 8.725889], [3.632855, 2.685079, 7.503786], [3.632678, 6.188276, 7.504722], [4.861722, 4.447489, 6.300796], [4.863479, 8.037816, 6.28055], [3.621317, 6.1723, 5.062536], [3.616286, 2.643136, 5.156367], [4.884376, 6.630836, 14.505047], [-0.074407, 10.197517, 14.253896], [-1.305278, 8.49313, 15.616498], [4.866358, 4.386023, 15.417196], [-0.069974, 10.310058, 16.728603], [-1.306723, 6.21284, 16.576811], [4.873974, 4.542455, 17.872545], [4.876713, 8.033654, 17.688231], [-0.088147, 2.956972, 0.685136], [-0.088211, 6.44696, 0.493941], [6.088717, 4.779092, 1.802319], [4.853739, 0.687845, 1.63431], [-0.086156, 6.597443, 2.937932], [6.090478, 2.499394, 2.745396], [4.854964, 0.805422, 4.109074], [-0.087789, 4.347354, 3.875649], [1.097031, 8.299584, 13.279227], [6.118971, 4.837141, 13.303899], [4.924549, 3.089926, 12.075845], [4.876522, 6.550108, 12.057936], [6.115864, 4.819986, 10.837437], [-1.311983, 8.334617, 10.8865], [-0.08659, 6.603237, 9.611092], [6.107114, 2.594047, 9.888551], [-1.310945, 8.410662, 8.45738], [4.862318, 4.37553, 8.721001], [6.107431, 2.67081, 7.471063], [6.100058, 6.195474, 7.494484], [-0.081903, 4.449728, 6.293625], [-0.083991, 8.039688, 6.279912], [6.091924, 6.171147, 5.058751], [6.088531, 2.643632, 5.140144], [2.398909, 9.168737, 12.043256]]}}, {"cell": "clean Σ7(0001) twist boundary", "dft_version": "0.2.0", "k_mesh": [5, 5, 2], "energy_eV": -431046.17620130535, "stress_GPa": [[-1.3442, -0.006, 0.0108], [-0.006, -1.329, -0.0313], [0.0108, -0.0313, -3.2466]], "total_site_moment_bohr_magnetons": 160.09, "start_made_by": "relaxation in the learned potential PET-OMat", "start_angstrom": {"symbols": ["Co", "Co", "Co", "Co", "Co", "Co", "Co", "Co", "Co", "Co", "Co", "Co", "Co", "Co", "Co", "Co", "Co", "Co", "Co", "Co", "Co", "Co", "Co", "Co", "Co", "Co", "Co", "Co", "Co", "Co", "Co", "Co", "Co", "Co", "Co", "Co", "Co", "Co", "Co", "Co", "Co", "Co", "Co", "Co", "Co", "Co", "Co", "Co", "Co", "Co", "Co", "Co", "Co", "Co", "Co", "Co", "Co", "Co", "Co", "Co", "Co", "Co", "Co", "Co", "Co", "Co", "Co", "Co", "Co", "Co", "Co", "Co", "Co", "Co", "Co", "Co", "Co", "Co", "Co", "Co", "Co", "Co", "Co", "Co"], "cell": [[6.178, 2.140122, 0.0], [1.2356, 6.420366, 0.0], [1.2356, -3.56687, 24.167073]], "positions": [[3.109958, 3.232717, 21.205928], [8.099019, 4.728176, 19.216501], [3.102737, -1.06841, 21.168282], [1.842533, -1.735277, 19.167559], [4.30839, 1.082923, 21.205928], [3.066512, 0.329176, 19.167559], [5.570951, 3.195693, 21.205928], [4.329766, 2.503778, 19.193029], [5.565366, -1.063092, 21.180393], [5.607125, 4.547676, 19.216501], [6.792076, 1.072266, 21.168282], [5.461155, 0.375604, 19.216501], [8.036886, 3.227232, 21.168282], [6.844653, 2.497068, 19.167559], [0.62075, 0.366037, 1.018913], [8.038783, 4.641519, 23.182431], [1.853599, 2.504658, 1.017459], [1.856845, -1.771724, 23.183884], [3.093213, 4.64079, 1.018913], [3.09092, 0.359794, 23.183884], [4.332936, 6.784751, 1.018913], [4.329766, 2.503778, 23.198662], [4.329766, 2.503778, 1.002681], [4.326596, -1.777195, 23.182431], [5.568612, 4.647761, 1.017459], [5.56632, 0.366766, 23.182431], [6.802687, 6.77928, 1.017459], [6.805933, 2.502897, 23.183884], [0.560513, 0.27938, 4.984842], [5.549575, 1.774838, 2.995415], [1.814879, 2.510487, 5.033784], [0.622646, 1.780323, 3.033061], [3.198378, 4.631952, 4.984842], [1.867456, 3.935289, 3.033061], [3.052408, 0.459879, 4.984842], [3.094166, 6.070648, 3.02095], [4.329766, 2.503778, 5.008314], [3.088582, 1.811862, 2.995415], [5.593021, 4.678379, 5.033784], [4.351142, 3.924633, 2.995415], [6.816999, 6.742833, 5.033784], [5.556796, 6.075965, 3.033061], [1.35106, -1.677017, 15.078952], [6.196111, 0.234161, 17.068379], [4.862754, 3.838095, 15.116598], [3.460077, 3.582513, 17.117321], [7.140845, 2.893567, 15.078952], [5.698824, 2.717583, 17.117321], [3.261794, -0.125582, 15.078952], [1.858566, -0.349718, 17.091851], [6.800966, 5.357274, 15.104486], [4.126539, -1.165478, 17.068379], [2.90772, 2.2982, 15.116598], [7.609048, 4.162406, 17.068379], [5.218825, 1.375039, 15.116598], [3.830398, 1.211237, 17.117321], [2.564355, 4.742569, 11.098894], [6.095178, 0.264987, 13.102449], [4.855951, 3.824851, 11.100347], [3.448776, 3.620003, 13.100996], [7.151322, 2.913273, 11.098894], [5.736941, 2.708625, 13.100996], [3.273622, -0.144509, 11.098894], [1.858566, -0.349718, 13.086218], [6.800966, 5.357274, 11.115126], [5.38591, 5.152064, 13.102449], [2.922591, 2.298931, 11.100347], [1.508211, 2.094282, 13.102449], [5.210756, 1.387552, 11.100347], [3.803581, 1.182705, 13.100996], [2.463421, 4.773394, 7.132964], [7.308473, 6.684573, 9.122391], [4.829134, 3.796319, 7.084023], [3.440708, 3.632517, 9.084745], [1.050484, 0.84515, 7.132964], [5.751812, 2.709356, 9.084745], [4.532993, 6.173033, 7.132964], [1.858566, -0.349718, 9.096857], [6.800966, 5.357274, 7.109492], [5.397738, 5.133138, 9.122391], [2.960709, 2.289972, 7.084023], [1.518688, 2.113989, 9.122391], [5.199456, 1.425042, 7.084023], [3.796779, 1.169461, 9.084745]]}, "relaxed_by_dft_angstrom": {"symbols": ["Co", "Co", "Co", "Co", "Co", "Co", "Co", "Co", "Co", "Co", "Co", "Co", "Co", "Co", "Co", "Co", "Co", "Co", "Co", "Co", "Co", "Co", "Co", "Co", "Co", "Co", "Co", "Co", "Co", "Co", "Co", "Co", "Co", "Co", "Co", "Co", "Co", "Co", "Co", "Co", "Co", "Co", "Co", "Co", "Co", "Co", "Co", "Co", "Co", "Co", "Co", "Co", "Co", "Co", "Co", "Co", "Co", "Co", "Co", "Co", "Co", "Co", "Co", "Co", "Co", "Co", "Co", "Co", "Co", "Co", "Co", "Co", "Co", "Co", "Co", "Co", "Co", "Co", "Co", "Co", "Co", "Co", "Co", "Co"], "cell": [[6.178, 2.140122, 0.0], [1.2356, 6.420366, 0.0], [1.2356, -3.56687, 24.167073]], "positions": [[3.113488, 3.237392, 21.178122], [8.104955, 4.732617, 19.207993], [3.109112, -1.064983, 21.14821], [1.845696, -1.74068, 19.164713], [4.302576, 1.083643, 21.178122], [3.06961, 0.334617, 19.164713], [5.573234, 3.190298, 21.178122], [4.329766, 2.503778, 19.206269], [5.565366, -1.063092, 21.175832], [5.608003, 4.540315, 19.207993], [6.791856, 1.065032, 21.14821], [5.454341, 0.378523, 19.207993], [8.030731, 3.231041, 21.14821], [6.838393, 2.497031, 19.164713], [0.619379, 0.366729, 1.002921], [8.040153, 4.640826, 23.198422], [1.853692, 2.502887, 0.995248], [1.855358, -1.77269, 23.206095], [3.093298, 4.639257, 1.002921], [3.0925, 0.358989, 23.206095], [4.334221, 6.785591, 1.002921], [4.329766, 2.503778, 23.218346], [4.329766, 2.503778, 0.982997], [4.325311, -1.778036, 23.198422], [5.567032, 4.648567, 0.995248], [5.566234, 0.368299, 23.198422], [6.804175, 6.780246, 0.995248], [6.805841, 2.504668, 23.206095], [0.554578, 0.274939, 4.99335], [5.546044, 1.770163, 3.023222], [1.821139, 2.510525, 5.03663], [0.628802, 1.776515, 3.053133], [3.205192, 4.629032, 4.99335], [1.867677, 3.942524, 3.053133], [3.051529, 0.467241, 4.99335], [3.094166, 6.070648, 3.025511], [4.329766, 2.503778, 4.995074], [3.086298, 1.817257, 3.023222], [5.589923, 4.672939, 5.03663], [4.356956, 3.923913, 3.023222], [6.813837, 6.748235, 5.03663], [5.55042, 6.072539, 3.053133], [1.356725, -1.678507, 15.106758], [6.203522, 0.234343, 17.076887], [4.869883, 3.839346, 15.13667], [3.459219, 3.588715, 17.120167], [7.136722, 2.889405, 15.106758], [5.704623, 2.715225, 17.120167], [3.260251, -0.119931, 15.106758], [1.858566, -0.349718, 17.078611], [6.800966, 5.357274, 15.109048], [4.122676, -1.15915, 17.076887], [2.903072, 2.303748, 15.13667], [7.6055, 4.155896, 17.076887], [5.216344, 1.368239, 15.13667], [3.825457, 1.207394, 17.120167], [2.563706, 4.741177, 11.114885], [6.095826, 0.266379, 13.086458], [4.854928, 3.8263, 11.122559], [3.44701, 3.619842, 13.078785], [7.15044, 2.914531, 11.114885], [5.737685, 2.710235, 13.078785], [3.275152, -0.144374, 11.114885], [1.858566, -0.349718, 13.066533], [6.800966, 5.357274, 11.13481], [5.384381, 5.15193, 13.086458], [2.921848, 2.29732, 11.122559], [1.509092, 2.093025, 13.086458], [5.212523, 1.387713, 11.122559], [3.804604, 1.181256, 13.078785], [2.45601, 4.773212, 7.124457], [7.302807, 6.686062, 9.094585], [4.834076, 3.800162, 7.081176], [3.443188, 3.639317, 9.064674], [1.054032, 0.851659, 7.124457], [5.756461, 2.703808, 9.064674], [4.536856, 6.166706, 7.124457], [1.858566, -0.349718, 9.092295], [6.800966, 5.357274, 7.122733], [5.399281, 5.127486, 9.094585], [2.95491, 2.292331, 7.081176], [1.52281, 2.118151, 9.094585], [5.200313, 1.418841, 7.081176], [3.78965, 1.168209, 9.064674]]}}, {"cell": "Σ7(0001) twist boundary with one B", "site": "in place of one Co, 0.6 Å from site 1, with like sites only 2.26 Å apart, 10 neighbours at 1.99–2.48 Å and the next at 3.22", "energy_from_the_grain_eV": -0.526, "dft_version": "0.2.0", "k_mesh": [5, 5, 2], "energy_eV": -426071.04279087926, "stress_GPa": [[0.2919, -0.0049, 0.0191], [-0.0049, 0.3094, 0.0028], [0.0191, 0.0028, -1.9357]], "total_site_moment_bohr_magnetons": 157.5, "start_made_by": "relaxation in the learned potential PET-OMat", "start_angstrom": {"symbols": ["Co", "Co", "Co", "Co", "Co", "Co", "Co", "Co", "Co", "Co", "Co", "Co", "Co", "Co", "Co", "Co", "Co", "Co", "Co", "Co", "Co", "Co", "Co", "Co", "Co", "Co", "Co", "Co", "B", "Co", "Co", "Co", "Co", "Co", "Co", "Co", "Co", "Co", "Co", "Co", "Co", "Co", "Co", "Co", "Co", "Co", "Co", "Co", "Co", "Co", "Co", "Co", "Co", "Co", "Co", "Co", "Co", "Co", "Co", "Co", "Co", "Co", "Co", "Co", "Co", "Co", "Co", "Co", "Co", "Co", "Co", "Co", "Co", "Co", "Co", "Co", "Co", "Co", "Co", "Co", "Co", "Co", "Co", "Co"], "cell": [[6.178, 2.140122, 0.0], [1.2356, 6.420366, 0.0], [1.2356, -3.56687, 24.167073]], "positions": [[3.276505, 3.426429, 21.197593], [8.237182, 4.888295, 19.186076], [3.292281, -0.874403, 21.190977], [2.063218, -1.608686, 19.19174], [4.479545, 1.280827, 21.183243], [3.20849, 0.49416, 19.232754], [5.741348, 3.403219, 21.172189], [4.470025, 2.704452, 19.207825], [5.754458, -0.83762, 21.206491], [5.847729, 4.822387, 19.22709], [6.993488, 1.276544, 21.179923], [5.702262, 0.669476, 19.22709], [8.200392, 3.436559, 21.179923], [6.973511, 2.70834, 19.18106], [0.800403, 0.568951, 1.022578], [8.217158, 4.843649, 23.230102], [2.038405, 2.706967, 1.018564], [2.032077, -1.571107, 23.236321], [3.272899, 4.84598, 1.024783], [3.270117, 0.566211, 23.230959], [4.518884, 6.99058, 1.038946], [4.51197, 2.710821, 23.233794], [4.507797, 2.709016, 1.021091], [4.510584, -1.575923, 23.22474], [5.737116, 4.856567, 1.032727], [5.745229, 0.574256, 23.22474], [6.977714, 6.981218, 1.032727], [6.979681, 2.710151, 23.233076], [0.795839, 0.563817, 4.544799], [5.742488, 1.984082, 3.05776], [1.971569, 2.702904, 5.05572], [0.801595, 1.992725, 3.050025], [3.311044, 4.910755, 5.061385], [2.048819, 4.13847, 3.064131], [3.215875, 0.626558, 5.072927], [3.277464, 6.279975, 3.034511], [4.549386, 2.648729, 5.039636], [3.268452, 2.012071, 3.071866], [5.725076, 4.768904, 5.067262], [4.505402, 4.126637, 3.071866], [7.048829, 7.017246, 5.067262], [5.737797, 6.271824, 3.124495], [1.172513, -1.872247, 15.14373], [5.961588, -0.040166, 17.089473], [4.692117, 3.612979, 15.135997], [3.27212, 3.427959, 17.134335], [6.975652, 2.704219, 15.122566], [5.607427, 2.484142, 17.125377], [3.093445, -0.319885, 15.132869], [1.682997, -0.514312, 17.109293], [6.607216, 5.141262, 15.109622], [3.872641, -1.443098, 17.089473], [2.726839, 2.10948, 15.135997], [7.473148, 4.006319, 17.131042], [5.056636, 1.162495, 15.125136], [3.690095, 1.050589, 17.083808], [2.397513, 4.548824, 11.113561], [5.924614, 0.056254, 13.089483], [4.686634, 3.616583, 11.119782], [3.271209, 3.421594, 13.08167], [6.978892, 2.709638, 11.123329], [5.569137, 2.508795, 13.083062], [3.090426, -0.353107, 11.122124], [1.681705, -0.553435, 13.085589], [6.634256, 5.149838, 11.125817], [5.208134, 4.949363, 13.089483], [2.732361, 2.098305, 11.119782], [1.334105, 1.889892, 13.089282], [5.039934, 1.188587, 11.128345], [3.628714, 0.979215, 13.083263], [2.330818, 4.514622, 7.125216], [7.142871, 6.48928, 9.107639], [4.691899, 3.688584, 7.13088], [3.275455, 3.428556, 9.083838], [0.805323, 0.574768, 6.500109], [5.599661, 2.509269, 9.038067], [4.334807, 6.004204, 7.137072], [1.661786, -0.534199, 9.05358], [6.680042, 5.183719, 7.158821], [5.227601, 4.947115, 9.107639], [2.787938, 2.068083, 7.13088], [1.330646, 1.868444, 9.030333], [4.986788, 1.204933, 7.142736], [3.615197, 0.963577, 9.115373]]}, "relaxed_by_dft_angstrom": {"symbols": ["Co", "Co", "Co", "Co", "Co", "Co", "Co", "Co", "Co", "Co", "Co", "Co", "Co", "Co", "Co", "Co", "Co", "Co", "Co", "Co", "Co", "Co", "Co", "Co", "Co", "Co", "Co", "Co", "B", "Co", "Co", "Co", "Co", "Co", "Co", "Co", "Co", "Co", "Co", "Co", "Co", "Co", "Co", "Co", "Co", "Co", "Co", "Co", "Co", "Co", "Co", "Co", "Co", "Co", "Co", "Co", "Co", "Co", "Co", "Co", "Co", "Co", "Co", "Co", "Co", "Co", "Co", "Co", "Co", "Co", "Co", "Co", "Co", "Co", "Co", "Co", "Co", "Co", "Co", "Co", "Co", "Co", "Co", "Co"], "cell": [[6.178, 2.140122, 0.0], [1.2356, 6.420366, 0.0], [1.2356, -3.56687, 24.167073]], "positions": [[3.271444, 3.420565, 21.193155], [8.238681, 4.882447, 19.187814], [3.288011, -0.877904, 21.206005], [2.053274, -1.612816, 19.185056], [4.483692, 1.274389, 21.207399], [3.207671, 0.484338, 19.231898], [5.732847, 3.400638, 21.187219], [4.462907, 2.708846, 19.189111], [5.749163, -0.838576, 21.206391], [5.84457, 4.830006, 19.231369], [6.99941, 1.280331, 21.186263], [5.703033, 0.662073, 19.234071], [8.202567, 3.437438, 21.186295], [6.978969, 2.705682, 19.201563], [0.800672, 0.566983, 1.038803], [8.216682, 4.839, 23.237247], [2.037015, 2.707702, 1.030289], [2.028273, -1.572367, 23.237817], [3.272414, 4.846051, 1.029754], [3.267422, 0.56503, 23.226703], [4.516727, 6.984841, 1.048609], [4.511949, 2.712518, 23.237692], [4.506399, 2.707064, 1.02974], [4.509615, -1.576406, 23.22629], [5.740977, 4.856105, 1.049013], [5.743755, 0.570177, 23.226391], [6.97212, 6.980775, 1.048886], [6.978207, 2.706365, 23.238803], [0.801798, 0.564138, 4.573407], [5.744543, 1.990816, 3.035701], [1.961769, 2.706159, 5.053678], [0.797561, 1.994774, 3.037311], [3.308104, 4.916237, 5.052856], [2.051961, 4.135677, 3.06456], [3.217707, 0.63511, 5.064336], [3.275144, 6.277137, 3.036386], [4.548619, 2.644655, 5.053284], [3.263436, 2.006997, 3.065111], [5.714108, 4.767212, 5.063709], [4.501107, 4.120556, 3.064814], [7.065532, 7.004212, 5.06396], [5.743779, 6.274457, 3.136949], [1.173269, -1.863208, 15.131427], [5.952585, -0.037213, 17.087097], [4.689703, 3.607694, 15.132489], [3.275201, 3.42316, 17.117092], [6.980894, 2.710484, 15.127505], [5.609013, 2.495458, 17.131389], [3.100075, -0.320428, 15.112898], [1.676723, -0.509061, 17.127359], [6.606026, 5.14546, 15.113415], [3.880666, -1.442482, 17.084451], [2.726719, 2.107319, 15.132254], [7.479452, 4.006062, 17.128248], [5.061688, 1.167106, 15.114538], [3.698348, 1.05237, 17.086696], [2.400861, 4.552338, 11.108257], [5.923687, 0.053926, 13.080621], [4.689585, 3.614599, 11.107895], [3.274287, 3.423499, 13.068887], [6.980859, 2.709859, 11.123035], [5.572127, 2.51169, 13.084864], [3.092379, -0.349281, 11.112387], [1.679432, -0.550762, 13.085039], [6.632644, 5.151125, 11.111748], [5.209108, 4.95373, 13.080754], [2.732835, 2.101746, 11.107958], [1.335688, 1.88933, 13.084982], [5.040967, 1.186963, 11.111675], [3.632506, 0.98279, 13.080526], [2.337079, 4.507054, 7.129351], [7.147509, 6.475564, 9.115123], [4.681116, 3.689917, 7.129793], [3.273348, 3.422362, 9.081837], [0.801763, 0.569447, 6.559184], [5.604471, 2.516118, 9.019835], [4.334561, 6.021651, 7.139525], [1.658052, -0.526364, 9.022638], [6.668408, 5.182251, 7.138613], [5.215271, 4.961502, 9.1156], [2.800417, 2.06868, 7.130402], [1.322425, 1.857236, 9.020653], [4.992915, 1.20273, 7.138624], [3.634706, 0.971195, 9.115869]]}}, {"cell": "Σ7(0001) twist boundary with one B", "site": "interstitial, with the grains slid, 6 neighbours at 1.93 Å and the next at 3.01, -0.2 µB", "energy_from_the_grain_eV": -0.003, "dft_version": "0.2.0", "k_mesh": [5, 5, 2], "energy_eV": -431202.0257281824, "stress_GPa": [[-2.4967, -0.0057, 0.0058], [-0.0057, -2.4853, -0.0249], [0.0058, -0.0249, -5.2203]], "total_site_moment_bohr_magnetons": 157.68, "start_made_by": "relaxation in the learned potential PET-OMat", "start_angstrom": {"symbols": ["Co", "Co", "Co", "Co", "Co", "Co", "Co", "Co", "Co", "Co", "Co", "Co", "Co", "Co", "Co", "Co", "Co", "Co", "Co", "Co", "Co", "Co", "Co", "Co", "Co", "Co", "Co", "Co", "Co", "Co", "Co", "Co", "Co", "Co", "Co", "Co", "Co", "Co", "Co", "Co", "Co", "Co", "Co", "Co", "Co", "Co", "Co", "Co", "Co", "Co", "Co", "Co", "Co", "Co", "Co", "Co", "Co", "Co", "Co", "Co", "Co", "Co", "Co", "Co", "Co", "Co", "Co", "Co", "Co", "Co", "Co", "Co", "Co", "Co", "Co", "Co", "Co", "Co", "Co", "Co", "Co", "Co", "Co", "Co", "B"], "cell": [[6.178, 2.140122, 0.0], [1.2356, 6.420366, 0.0], [1.2356, -3.56687, 24.167073]], "positions": [[3.447486, 2.93288, 21.126245], [8.436358, 4.341513, 19.154936], [3.467114, -1.343875, 21.172372], [2.275504, -1.995163, 19.207936], [4.682757, 0.772608, 21.126245], [3.430987, 0.111352, 19.1606], [5.895427, 2.91907, 21.164638], [4.65105, 2.169414, 19.176685], [5.919882, -1.385136, 21.187886], [5.915867, 4.336891, 19.180204], [7.150368, 0.770147, 21.144807], [5.950882, -0.031803, 19.202272], [8.370681, 2.916109, 21.133979], [7.037466, 2.216468, 19.207936], [0.974911, 0.06152, 0.959703], [8.392029, 4.343003, 23.174818], [2.203153, 2.204482, 0.968087], [2.20881, -2.077826, 23.179473], [3.439272, 4.341111, 0.959703], [3.443613, 0.067355, 23.181037], [4.6814, 6.479714, 0.974306], [4.67667, 2.200537, 23.17851], [4.683788, 2.207511, 0.970614], [4.678103, -2.076954, 23.19586], [5.913408, 4.345058, 0.949343], [5.9132, 0.064089, 23.173254], [7.152982, 6.490131, 0.953484], [7.150087, 2.208101, 23.179473], [1.009538, 0.019772, 5.037722], [5.918124, 1.482592, 3.008614], [2.102915, 2.219949, 4.882324], [0.950093, 1.459287, 2.978334], [3.394698, 4.324091, 5.037722], [2.208097, 3.645634, 3.000879], [3.485012, -0.033109, 4.887989], [3.437431, 5.766972, 2.985365], [4.748818, 2.292834, 4.86624], [3.441505, 1.496152, 3.004911], [5.911893, 4.338809, 5.007798], [4.675572, 3.668802, 2.986069], [7.160442, 6.546814, 5.032057], [5.946892, 5.756592, 2.978334], [0.978254, -1.364228, 15.14906], [5.718369, 0.677737, 17.083862], [4.499437, 4.139989, 15.152155], [3.013602, 3.866988, 17.078197], [6.800188, 3.210771, 15.159888], [5.421557, 3.050059, 17.125533], [2.935567, 0.169926, 15.121495], [1.60595, -0.066069, 17.062113], [6.448346, 5.679089, 15.136641], [3.806382, -0.991522, 17.131198], [2.54371, 2.598341, 15.113762], [7.279812, 4.551312, 17.131198], [4.843412, 1.708402, 15.113762], [3.438842, 1.486916, 17.100265], [2.207539, 5.056235, 11.163497], [5.736886, 0.575043, 13.11288], [4.505527, 4.138679, 11.165577], [3.090035, 3.934469, 13.10666], [6.797612, 3.229278, 11.159356], [5.389358, 3.024228, 13.105096], [2.913058, 0.161216, 11.144753], [1.503325, -0.03601, 13.109187], [6.439919, 5.667508, 11.163049], [5.032077, 5.460789, 13.111316], [2.557642, 2.614935, 11.150974], [1.145624, 2.407838, 13.111316], [4.863215, 1.694805, 11.150974], [3.44481, 1.489309, 13.084054], [2.200776, 5.057446, 7.105597], [6.984746, 6.959096, 9.132992], [4.553332, 4.107512, 7.087002], [3.116524, 3.975721, 9.140726], [0.632187, 1.147419, 7.081338], [5.393174, 3.020733, 9.118181], [4.075832, 6.498568, 7.231071], [1.462508, -0.033891, 9.156239], [6.389938, 5.648055, 7.103087], [5.038366, 5.453517, 9.110447], [2.523868, 2.722273, 7.236735], [1.145737, 2.411349, 9.110447], [4.966179, 1.661628, 7.236735], [3.436658, 1.489505, 9.121884], [3.443788, 1.490757, 6.05953]]}, "relaxed_by_dft_angstrom": {"symbols": ["Co", "Co", "Co", "Co", "Co", "Co", "Co", "Co", "Co", "Co", "Co", "Co", "Co", "Co", "Co", "Co", "Co", "Co", "Co", "Co", "Co", "Co", "Co", "Co", "Co", "Co", "Co", "Co", "Co", "Co", "Co", "Co", "Co", "Co", "Co", "Co", "Co", "Co", "Co", "Co", "Co", "Co", "Co", "Co", "Co", "Co", "Co", "Co", "Co", "Co", "Co", "Co", "Co", "Co", "Co", "Co", "Co", "Co", "Co", "Co", "Co", "Co", "Co", "Co", "Co", "Co", "Co", "Co", "Co", "Co", "Co", "Co", "Co", "Co", "Co", "Co", "Co", "Co", "Co", "Co", "Co", "Co", "Co", "Co", "B"], "cell": [[6.178, 2.140122, 0.0], [1.2356, 6.420366, 0.0], [1.2356, -3.56687, 24.167073]], "positions": [[3.436884, 2.931524, 21.137124], [8.424945, 4.336264, 19.159107], [3.464136, -1.344459, 21.171339], [2.279174, -1.980212, 19.200872], [4.694953, 0.776782, 21.137271], [3.431977, 0.101626, 19.15938], [5.889256, 2.926563, 21.170798], [4.653084, 2.174946, 19.158464], [5.920401, -1.388917, 21.171636], [5.914557, 4.344379, 19.198083], [7.150765, 0.777646, 21.163803], [5.96228, -0.045125, 19.200674], [8.377809, 2.904885, 21.136675], [7.03277, 2.21841, 19.200198], [0.979171, 0.062781, 0.954923], [8.390028, 4.34464, 23.170529], [2.199079, 2.211502, 0.990555], [2.212738, -2.077814, 23.165652], [3.438973, 4.339322, 0.955318], [3.440909, 0.067146, 23.170758], [4.677566, 6.472923, 0.990206], [4.677646, 2.200171, 23.170328], [4.69025, 2.208407, 0.99052], [4.678914, -2.076278, 23.202787], [5.915061, 4.344263, 0.94672], [5.910989, 0.060661, 23.166083], [7.148323, 6.490869, 0.955086], [7.149077, 2.208912, 23.165913], [1.020671, 0.029086, 5.042623], [5.91529, 1.478186, 2.990944], [2.099783, 2.208715, 4.871722], [0.931375, 1.447817, 2.970005], [3.389593, 4.319436, 5.042577], [2.217758, 3.636524, 2.99147], [3.492919, -0.032471, 4.871887], [3.432892, 5.776036, 2.991444], [4.739063, 2.295009, 4.871281], [3.443383, 1.490072, 2.978375], [5.914954, 4.344412, 4.996255], [4.66238, 3.686827, 2.969989], [7.156629, 6.542768, 5.043009], [5.971533, 5.756444, 2.970422], [0.972607, -1.362957, 15.121914], [5.707667, 0.688364, 17.085304], [4.488236, 4.145089, 15.149416], [3.005983, 3.852366, 17.085837], [6.800779, 3.208051, 15.148772], [5.410305, 3.049503, 17.1266], [2.94157, 0.164114, 15.115084], [1.616507, -0.069284, 17.084854], [6.456436, 5.678915, 15.149187], [3.810082, -0.992403, 17.127344], [2.546617, 2.588939, 15.115198], [7.288003, 4.554116, 17.127233], [4.843754, 1.718547, 15.115143], [3.443213, 1.490077, 17.088294], [2.208524, 5.057669, 11.172394], [5.733444, 0.573972, 13.120282], [4.505781, 4.134112, 11.164067], [3.09296, 3.931866, 13.120255], [6.802183, 3.228585, 11.163999], [5.388924, 3.021385, 13.115604], [2.912273, 0.154792, 11.128969], [1.505006, -0.033771, 13.120436], [6.438196, 5.670167, 11.164161], [5.032306, 5.461158, 13.115763], [2.553009, 2.619843, 11.128748], [1.145779, 2.40998, 13.115514], [4.867306, 1.698026, 11.128812], [3.443838, 1.49081, 13.083633], [2.208692, 5.058137, 7.123534], [6.996094, 6.939726, 9.149121], [4.543805, 4.098327, 7.076812], [3.126948, 3.982788, 9.149036], [0.636143, 1.140504, 7.076068], [5.378533, 3.029441, 9.127523], [4.068441, 6.516223, 7.246786], [1.444115, -0.029508, 9.148827], [6.387192, 5.655004, 7.076762], [5.044033, 5.466927, 9.127739], [2.540647, 2.718616, 7.246745], [1.144241, 2.397254, 9.127819], [4.958885, 1.660062, 7.247042], [3.44393, 1.491128, 9.140142], [3.445025, 1.491884, 6.059017]]}}, {"cell": "Σ7(0001) twist boundary with one B", "site": "interstitial, with like sites only 2.35 Å apart, 6 neighbours at 1.91–1.95 Å and the next at 2.95", "energy_from_the_grain_eV": 0.117, "dft_version": "0.2.0", "k_mesh": [5, 5, 2], "energy_eV": -431201.89816744986, "stress_GPa": [[-2.76, -0.0054, 0.8959], [-0.0054, -2.4744, -0.326], [0.8959, -0.326, -5.4249]], "total_site_moment_bohr_magnetons": 158.02, "start_made_by": "relaxation in the learned potential PET-OMat", "start_angstrom": {"symbols": ["Co", "Co", "Co", "Co", "Co", "Co", "Co", "Co", "Co", "Co", "Co", "Co", "Co", "Co", "Co", "Co", "Co", "Co", "Co", "Co", "Co", "Co", "Co", "Co", "Co", "Co", "Co", "Co", "Co", "Co", "Co", "Co", "Co", "Co", "Co", "Co", "Co", "Co", "Co", "Co", "Co", "Co", "Co", "Co", "Co", "Co", "Co", "Co", "Co", "Co", "Co", "Co", "Co", "Co", "Co", "Co", "Co", "Co", "Co", "Co", "Co", "Co", "Co", "Co", "Co", "Co", "Co", "Co", "Co", "Co", "Co", "Co", "Co", "Co", "Co", "Co", "Co", "Co", "Co", "Co", "Co", "Co", "Co", "Co", "B"], "cell": [[6.178, 2.140122, 0.0], [1.2356, 6.420366, 0.0], [1.2356, -3.56687, 24.167073]], "positions": [[3.230859, 3.250229, 21.163527], [8.216696, 4.723077, 19.17975], [3.240382, -1.062715, 21.14607], [1.965696, -1.727897, 19.15693], [4.423873, 1.095635, 21.171493], [3.168415, 0.323323, 19.185312], [5.692497, 3.203098, 21.16343], [4.414043, 2.519775, 19.210959], [5.697654, -1.051074, 21.162425], [5.746102, 4.569031, 19.200425], [6.925513, 1.080105, 21.13892], [5.576746, 0.416901, 19.232317], [8.153178, 3.240759, 21.135424], [6.920385, 2.522941, 19.161917], [0.780398, 0.360097, 0.972144], [8.182338, 4.646354, 23.174537], [2.013319, 2.504225, 0.962207], [2.00039, -1.77055, 23.186529], [3.261666, 4.63666, 0.967307], [3.234716, 0.362156, 23.182808], [4.499609, 6.785417, 0.966339], [4.4718, 2.50954, 23.196123], [4.490868, 2.50849, 0.95674], [4.472709, -1.773244, 23.179253], [5.721783, 4.635747, 0.954879], [5.708868, 0.371172, 23.170483], [6.969364, 6.785369, 0.952347], [6.947965, 2.507866, 23.181897], [0.734766, 0.265297, 4.903467], [5.699077, 1.765351, 2.992224], [2.004977, 2.573775, 4.913422], [0.7979, 1.766199, 2.999724], [3.369938, 4.66605, 5.033039], [2.054311, 3.964137, 2.996693], [3.418928, 0.373718, 4.841411], [3.283935, 6.059797, 2.969461], [4.476121, 2.519679, 5.018073], [3.262996, 1.813248, 2.979985], [5.755639, 4.600252, 5.043244], [4.520668, 3.919931, 3.01747], [7.010585, 6.763932, 5.019282], [5.774093, 6.024297, 2.96233], [1.237249, -1.676402, 15.128706], [6.090828, 0.209867, 17.066119], [4.749166, 3.829741, 15.16259], [3.352582, 3.569623, 17.119391], [7.020032, 2.889026, 15.13052], [5.635743, 2.699541, 17.142064], [3.144307, -0.117605, 15.133497], [1.767488, -0.356221, 17.089065], [6.668449, 5.352572, 15.130048], [3.984622, -1.192016, 17.102476], [2.773518, 2.300404, 15.151944], [7.488055, 4.164788, 17.098529], [5.094816, 1.369679, 15.159184], [3.723499, 1.217863, 17.13332], [2.397855, 4.754194, 11.162284], [5.954895, 0.268712, 13.126237], [4.696267, 3.847171, 11.177175], [3.305725, 3.624783, 13.114334], [6.989501, 2.92759, 11.1628], [5.596692, 2.714026, 13.114154], [3.115141, -0.138048, 11.158191], [1.718483, -0.343895, 13.100393], [6.643802, 5.374336, 11.171778], [5.24331, 5.157883, 13.123024], [2.767004, 2.310458, 11.16797], [1.36498, 2.099684, 13.11597], [5.055623, 1.385872, 11.175689], [3.661455, 1.186079, 13.112121], [2.314811, 4.821077, 7.095947], [7.141147, 6.705116, 9.11229], [4.657213, 3.860185, 7.109172], [3.271315, 3.688114, 9.135862], [0.674011, 0.851696, 7.294728], [5.52081, 2.702099, 9.170256], [4.353584, 6.191046, 7.205755], [1.672676, -0.332048, 9.156208], [6.6745, 5.39125, 7.113191], [5.246681, 5.14338, 9.129387], [2.811693, 2.380004, 7.22678], [1.34882, 2.138991, 9.151335], [5.011864, 1.380266, 7.085691], [3.620293, 1.176626, 9.130893], [2.10612, 0.990131, 6.062483]]}, "relaxed_by_dft_angstrom": {"symbols": ["Co", "Co", "Co", "Co", "Co", "Co", "Co", "Co", "Co", "Co", "Co", "Co", "Co", "Co", "Co", "Co", "Co", "Co", "Co", "Co", "Co", "Co", "Co", "Co", "Co", "Co", "Co", "Co", "Co", "Co", "Co", "Co", "Co", "Co", "Co", "Co", "Co", "Co", "Co", "Co", "Co", "Co", "Co", "Co", "Co", "Co", "Co", "Co", "Co", "Co", "Co", "Co", "Co", "Co", "Co", "Co", "Co", "Co", "Co", "Co", "Co", "Co", "Co", "Co", "Co", "Co", "Co", "Co", "Co", "Co", "Co", "Co", "Co", "Co", "Co", "Co", "Co", "Co", "Co", "Co", "Co", "Co", "Co", "Co", "B"], "cell": [[6.178, 2.140122, 0.0], [1.2356, 6.420366, 0.0], [1.2356, -3.56687, 24.167073]], "positions": [[3.217979, 3.252866, 21.164368], [8.219027, 4.719383, 19.169556], [3.234219, -1.064972, 21.157246], [1.954787, -1.731151, 19.136439], [4.422955, 1.097711, 21.189779], [3.163286, 0.317495, 19.197366], [5.684046, 3.201219, 21.177682], [4.414452, 2.527557, 19.208818], [5.691, -1.052141, 21.163364], [5.745938, 4.567118, 19.205033], [6.923195, 1.080869, 21.142256], [5.564163, 0.41384, 19.232241], [8.147442, 3.24116, 21.13816], [6.92316, 2.516642, 19.161858], [0.78142, 0.357692, 0.981823], [8.184096, 4.640546, 23.172558], [2.006107, 2.499486, 0.973116], [2.003671, -1.776601, 23.180152], [3.255221, 4.630402, 0.977017], [3.236726, 0.35863, 23.176307], [4.496504, 6.783154, 0.976041], [4.47412, 2.507763, 23.192671], [4.492843, 2.505685, 0.968083], [4.476217, -1.776574, 23.176054], [5.717816, 4.636367, 0.967407], [5.709739, 0.367909, 23.158001], [6.96283, 6.784047, 0.967539], [6.953681, 2.498235, 23.176921], [0.755032, 0.243409, 4.907568], [5.702246, 1.76595, 2.980008], [1.991138, 2.568299, 4.917067], [0.798601, 1.760195, 2.991728], [3.368362, 4.657731, 5.023315], [2.061946, 3.950138, 2.992547], [3.433161, 0.385006, 4.833089], [3.283406, 6.053673, 2.970862], [4.483033, 2.528135, 5.024367], [3.2643, 1.806654, 2.954835], [5.75368, 4.602068, 5.060072], [4.523356, 3.916556, 3.01783], [7.01585, 6.752122, 5.014844], [5.782257, 6.013503, 2.958124], [1.239696, -1.667542, 15.111455], [6.100752, 0.211554, 17.067983], [4.755669, 3.831698, 15.159707], [3.361163, 3.568778, 17.100882], [7.024693, 2.891364, 15.121354], [5.635454, 2.701988, 17.152442], [3.15651, -0.115806, 15.127397], [1.767773, -0.342815, 17.091785], [6.674519, 5.356854, 15.128408], [3.985428, -1.186133, 17.110673], [2.777846, 2.301587, 15.14088], [7.486882, 4.171604, 17.091052], [5.097877, 1.374288, 15.154319], [3.730532, 1.216978, 17.148467], [2.402781, 4.75181, 11.152887], [5.954415, 0.272797, 13.138955], [4.702849, 3.847912, 11.162059], [3.304683, 3.629833, 13.120002], [6.992392, 2.929948, 11.151513], [5.589645, 2.715071, 13.119355], [3.113466, -0.133787, 11.150052], [1.716538, -0.337941, 13.104328], [6.64162, 5.378089, 11.15969], [5.241726, 5.160909, 13.1261], [2.773387, 2.310292, 11.156031], [1.362747, 2.104134, 13.116718], [5.061306, 1.389937, 11.163702], [3.658135, 1.188546, 13.118975], [2.314232, 4.8207, 7.097602], [7.141841, 6.7107, 9.110663], [4.64536, 3.855558, 7.11196], [3.261095, 3.685746, 9.139607], [0.662453, 0.87789, 7.304126], [5.51015, 2.701647, 9.176555], [4.332752, 6.186191, 7.204681], [1.674013, -0.331126, 9.154866], [6.671834, 5.4077, 7.107719], [5.246742, 5.150229, 9.141561], [2.823632, 2.374718, 7.227614], [1.346169, 2.140146, 9.17807], [5.016181, 1.386318, 7.069309], [3.620637, 1.176002, 9.140873], [2.107814, 0.993648, 6.065378]]}}], "run_times": ["r²SCAN lattice constants in the DFT code (2 atoms): 114 s on 16 vCPUs (AMD EPYC).", "r²SCAN equation of state in the DFT code (2 atoms): 35 s on 16 vCPUs (AMD EPYC).", "vibrations with the learned potential PET-OMat (96 atoms): 72 s on 16 vCPUs (AMD EPYC).", "search for sites, and vibrations, with the learned potential PET-OMat, 4 runs (80 to 96 atoms): 125 to 179 s each on 16 vCPUs (AMD EPYC, Intel Xeon).", "r²SCAN relaxation, 8 runs (80 to 97 atoms): 153 to 1,845 s each on 60 vCPUs (AMD EPYC, Intel Xeon).", "r²SCAN relaxation, 4 runs (84 to 97 atoms): 227 to 2,105 s each on 16 vCPUs (AMD EPYC, Intel Xeon).", "search for the boundary's structure with the learned potential PET-OMat, 3 runs (80 to 96 atoms): 78 to 117 s each on 16 vCPUs (Intel Xeon)."]}